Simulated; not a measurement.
{"series": "N on the O site in a stack of amorphous HfO₂ on amorphous InGa₃Zn₂O₈, by its depth at interface 1, amorphous InGa₃Zn₂O₈ under amorphous HfO₂", "what_changes": "its depth, and with it the local bonds and strain, and the potential of any built-in field, which in a glass is an accident of this small cell", "about": "These values are gathered from the members' own records, and the series may have further members that aren't given here. A pair of members is compared in the methods that have both. The methods disagree on it if two put it in opposite orders, each by more than any stated margin, and it's otherwise too close to tell if one is within that margin. Signs are counted likewise. A percentage is null where the mean size is within the margin. Agreement between methods doesn't show that they're right.", "quantities": [{"quantity": "the level +5/+4, in eV over the valence edge of amorphous InGa₃Zn₂O₈", "methods_and_checks": ["Plane-wave PAW DFT, with waves that fade out about a cutoff of 510 eV and end at 561, the one k-point (¼, ¼, ¼) and 0.01 eV of Gaussian smearing. The meta-GGA r²SCAN and the screened hybrid HSE06 each relaxed all the atoms, at a fixed lattice. Each cell is a periodic stack of 200 to 350 atoms or so, and a charge's images are corrected for in a model of layered dielectrics. Each charge has the lowest form that a search found near that site with the charge kept at the defect. Where a level lies outside the stack's gap, one of its charges is only metastable, and may lie several eV over a form that gives its carrier to the bands. A layer's band edges are calculated apart, in the same functional on a k-mesh, and lined up by the potential at its inner atoms. They are the bulk material's, and lack a thin layer's confinement, though a monolayer's are those of the lone sheet. A crystal's have r²SCAN's shift from spin–orbit coupling, which nothing else has, and a glass's lie in the tails of its bands. Against 10 measured levels of dangling bonds at Si and SiC under SiO₂, HSE06 was 0.58 eV off on average (28% of the gap). That failed our check, as it did no better between like cases than predicting no change. On Si its +1/0 levels were on average 0.31 eV too low (28%), and its 0/−1 levels 0.13 eV too high (12%). On SiC those of a C adatom over a second-layer C, which may not be the measured centre, were 2.01 eV too high (62%). Against 46 measured levels of main-group defects in bulk crystals, placed in the middle of such stacks' channels, HSE06 gave a value for 43, and was 0.13 eV off on average (7% of the gap). That missed our marks, but beat predicting no change between like cases. Against 24 measured levels of transition metals placed likewise, HSE06 was 0.18 eV off on average (13% of the gap). That passed our check. Against 9 measured levels in insulators, which are less surely assigned, HSE06 gave a value for 7, and was 0.54 eV off on average (8% of the insulator's calculated gap), mostly too low. That missed our marks, but beat predicting no change between like cases. Against 36 measured valence offsets at insulators, HSE06 was 0.73 eV off on average (36% of their size), mostly too low. That missed our marks, but beat predicting no change between like cases. HSE06's isotropic hyperfine couplings were a median of 22% from 9 measured ones. That missed our marks, but beat predicting no change between like cases."], "members": [{"member": "6.4 Å into the amorphous InGa₃Zn₂O₈ from interface 1, amorphous InGa₃Zn₂O₈ under amorphous HfO₂ (at O65, which was bonded to two Ga and one In)", "note": "In HSE06 these atoms have left their sites in the clean stack, by up to 2.4 Å: in charge +5, O218 and O250; in charge +4, Zn42, O218 and O250; in charge +3, Zn42 and O250. The energies and levels of such a charge include that rearrangement. In HSE06's charge +5, +4 and +3 the stack has rebonded well beyond the defect, and an atom over 5 Å away has moved by over 1 Å. Its energy and levels include that rearrangement. In HSE06's charge +4 and +3 the atoms that have moved or rebonded reach nearly or right across the cell, so that form may need its own periodic images. "}, {"member": "2.3 Å into the amorphous InGa₃Zn₂O₈ from interface 1, amorphous InGa₃Zn₂O₈ under amorphous HfO₂ (at O227, which was bonded to two Ga and one In)", "note": "In HSE06 these atoms have left their sites in the clean stack, by up to 2.4 Å: in charge +5, +4 and +3, N261 and Zn42; in charge +2, Zn42; in charge +1, 0 and −1, Zn51. The energies and levels of such a charge include that rearrangement. In HSE06's charge +5, +4, +3 and +2 the stack has rebonded well beyond the defect, and an atom over 5 Å away has moved by over 1 Å. Its energy and levels include that rearrangement. A cell of twice the area moves HSE06's energy of charge +2 by +0.16 eV, so the values aren't converged to better than that. In a cell of twice the area, charge −1 relaxed to other bonds, which is part of its change there. In HSE06's charge +5, +4 and +3 the atoms that have moved or rebonded reach nearly or right across the cell, so that form may need its own periodic images. ", "HSE06": 0.89, "HISS": 1.14, "TASK": 0.36, "r²SCAN": 0.11}, {"member": "1.5 Å into the amorphous InGa₃Zn₂O₈ from interface 1, amorphous InGa₃Zn₂O₈ under amorphous HfO₂ (at O213, which was bonded to two Ga and one Hf)", "note": "In r²SCAN charge +3 lies 0.17 eV lower, by its relaxation alone, once the defect has moved to a site nearby, which isn't counted here. In HSE06 these atoms have left their sites in the clean stack, by up to 3.3 Å: in charge +5, N261, Zn42, Zn51, O114, Hf161 and O257; in charge +4, N261, Zn42, O114 and Hf161; in charge +3 and +2, N261, Zn42, Zn51, Zn60, O114, Hf161 and O257; in charge +1, Zn51 and O114. The energies and levels of such a charge include that rearrangement. In HSE06's charge +5, +4, +3 and +2 the stack has rebonded well beyond the defect, and an atom over 5 Å away has moved by over 1 Å. Its energy and levels include that rearrangement. In HSE06's charge +5, +4, +3, +2 and +1 the atoms that have moved or rebonded reach nearly or right across the cell, so that form may need its own periodic images. A cell of twice the area gave no check of it.", "HSE06": 2.13, "TASK": 0.86, "r²SCAN": 1.13}, {"member": "0.6 Å into the amorphous InGa₃Zn₂O₈ from interface 1, amorphous InGa₃Zn₂O₈ under amorphous HfO₂ (at O257, which was bonded to one Ga, one Hf and one Zn)", "note": "In HSE06 these atoms have left their sites in the clean stack, by up to 2.5 Å: in charge +5, Zn42, O88, O139 and O210; in charge +4 and +3, O88, O117 and O139; in charge +2 and +1, O88 and O117. The energies and levels of such a charge include that rearrangement. In charge +5 the atoms ended in different forms in HSE06 and r²SCAN, so part of their difference is one of structure. In HSE06's charge +5, +4, +3, +2 and +1 the stack has rebonded well beyond the defect, and an atom over 5 Å away has moved by over 1 Å. Its energy and levels include that rearrangement. In HSE06's charge +5, +4, +3, +2 and +1 the atoms that have moved or rebonded reach nearly or right across the cell, so that form may need its own periodic images. In HSE06 the far atoms' potential fits the model of charge +5 poorly, so its correction is less sure.", "HSE06": 1.93, "HISS": 2.36, "TASK": 1.37, "r²SCAN": 0.69}, {"member": "0.1 Å into the amorphous InGa₃Zn₂O₈ from interface 1, amorphous InGa₃Zn₂O₈ under amorphous HfO₂ (at O113, which was bonded to two Hf and one In)", "note": "In HSE06 these atoms have left their sites in the clean stack, by up to 2.8 Å: in charge +5, +4 and +1, N261, Ga15, Zn42, O91 and Hf144; in charge +3, N261, Ga15, Zn42 and Hf144; in charge +2, Ga15, Zn42 and Hf144; in charge −1, Zn51. The energies and levels of such a charge include that rearrangement. In charge +1, 0 and −1 the atoms ended in different forms in HSE06 and r²SCAN, so part of their difference is one of structure. In HSE06's charge +5, +4, +3, +2 and +1 the stack has rebonded well beyond the defect, and an atom over 5 Å away has moved by over 1 Å. Its energy and levels include that rearrangement. In HSE06's charge +5, +4, +3, +2 and +1 the atoms that have moved or rebonded reach nearly or right across the cell, so that form may need its own periodic images. ", "r²SCAN": 1.01}, {"member": "1.1 Å into the amorphous HfO₂ from interface 1, amorphous InGa₃Zn₂O₈ under amorphous HfO₂ (at O210, which was bonded to three Hf)", "note": "In HSE06 these atoms have left their sites in the clean stack, by up to 2.4 Å: in charge +5 and +4, N261, Zn41 and O221; in charge +3, N261 and O221; in charge +2, O229; in charge +1, N261. The energies and levels of such a charge include that rearrangement. In HSE06's charge +5, +4, +3, +2 and +1 the stack has rebonded well beyond the defect, and an atom over 5 Å away has moved by over 1 Å. Its energy and levels include that rearrangement. In HSE06's charge +5, +4, +3, +2 and +1 the atoms that have moved or rebonded reach nearly or right across the cell, so that form may need its own periodic images. ", "HSE06": 1.97, "HISS": 2.4, "TASK": 1.31, "r²SCAN": 1.09}, {"member": "1.9 Å into the amorphous HfO₂ from interface 1, amorphous InGa₃Zn₂O₈ under amorphous HfO₂ (at O193, which was bonded to three Hf and one Zn)", "note": "In HSE06 these atoms have left their sites in the clean stack, by up to 2.0 Å: in charge +5, +4 and +3, N261, O97 and Hf178. The energies and levels of such a charge include that rearrangement. In HSE06's charge +5, +4, +3, +2 and +1 the stack has rebonded well beyond the defect, and an atom over 5 Å away has moved by over 1 Å. Its energy and levels include that rearrangement. In HSE06's charge +5, +4 and +3 the atoms that have moved or rebonded reach nearly or right across the cell, so that form may need its own periodic images. ", "HSE06": 1.96, "HISS": 2.31, "TASK": 1.27, "r²SCAN": 1.08}, {"member": "5.5 Å into the amorphous HfO₂ from interface 1, amorphous InGa₃Zn₂O₈ under amorphous HfO₂ (at O221, which was bonded to four Hf)", "note": "In HSE06 these atoms have left their sites in the clean stack, by up to 2.6 Å: in charge +5, +4, +2 and +1, N261 and O131; in charge +3, N261. The energies and levels of such a charge include that rearrangement. In charge 0 the atoms ended in different forms in HSE06 and r²SCAN, so part of their difference is one of structure. A cell of twice the area moves HSE06's energy of charge +5 by -0.26 eV and +4 by -0.23 eV, so the values aren't converged to better than that. In a cell of twice the area, charge +4 relaxed to other bonds, which is part of its change there.", "HSE06": 2.05, "HISS": 2.38, "TASK": 1.39, "r²SCAN": 1.19}]}, {"quantity": "the level +4/+3, in eV over the valence edge of amorphous InGa₃Zn₂O₈", "methods_and_checks": ["Plane-wave PAW DFT, with waves that fade out about a cutoff of 510 eV and end at 561, the one k-point (¼, ¼, ¼) and 0.01 eV of Gaussian smearing. The meta-GGA r²SCAN and the screened hybrid HSE06 each relaxed all the atoms, at a fixed lattice. Each cell is a periodic stack of 200 to 350 atoms or so, and a charge's images are corrected for in a model of layered dielectrics. Each charge has the lowest form that a search found near that site with the charge kept at the defect. Where a level lies outside the stack's gap, one of its charges is only metastable, and may lie several eV over a form that gives its carrier to the bands. A layer's band edges are calculated apart, in the same functional on a k-mesh, and lined up by the potential at its inner atoms. They are the bulk material's, and lack a thin layer's confinement, though a monolayer's are those of the lone sheet. A crystal's have r²SCAN's shift from spin–orbit coupling, which nothing else has, and a glass's lie in the tails of its bands. Against 10 measured levels of dangling bonds at Si and SiC under SiO₂, HSE06 was 0.58 eV off on average (28% of the gap). That failed our check, as it did no better between like cases than predicting no change. On Si its +1/0 levels were on average 0.31 eV too low (28%), and its 0/−1 levels 0.13 eV too high (12%). On SiC those of a C adatom over a second-layer C, which may not be the measured centre, were 2.01 eV too high (62%). Against 46 measured levels of main-group defects in bulk crystals, placed in the middle of such stacks' channels, HSE06 gave a value for 43, and was 0.13 eV off on average (7% of the gap). That missed our marks, but beat predicting no change between like cases. Against 24 measured levels of transition metals placed likewise, HSE06 was 0.18 eV off on average (13% of the gap). That passed our check. Against 9 measured levels in insulators, which are less surely assigned, HSE06 gave a value for 7, and was 0.54 eV off on average (8% of the insulator's calculated gap), mostly too low. That missed our marks, but beat predicting no change between like cases. Against 36 measured valence offsets at insulators, HSE06 was 0.73 eV off on average (36% of their size), mostly too low. That missed our marks, but beat predicting no change between like cases. HSE06's isotropic hyperfine couplings were a median of 22% from 9 measured ones. That missed our marks, but beat predicting no change between like cases."], "members": [{"member": "6.4 Å into the amorphous InGa₃Zn₂O₈ from interface 1, amorphous InGa₃Zn₂O₈ under amorphous HfO₂ (at O65, which was bonded to two Ga and one In)", "note": "In HSE06 these two charges are never the lowest together. In HSE06 these atoms have left their sites in the clean stack, by up to 2.4 Å: in charge +5, O218 and O250; in charge +4, Zn42, O218 and O250; in charge +3, Zn42 and O250. The energies and levels of such a charge include that rearrangement. In HSE06's charge +5, +4 and +3 the stack has rebonded well beyond the defect, and an atom over 5 Å away has moved by over 1 Å. Its energy and levels include that rearrangement. In HSE06's charge +4 and +3 the atoms that have moved or rebonded reach nearly or right across the cell, so that form may need its own periodic images. ", "HISS": 2.46, "r²SCAN": 1.02}, {"member": "2.3 Å into the amorphous InGa₃Zn₂O₈ from interface 1, amorphous InGa₃Zn₂O₈ under amorphous HfO₂ (at O227, which was bonded to two Ga and one In)", "note": "In HSE06 these two charges are never the lowest together. In HSE06 these atoms have left their sites in the clean stack, by up to 2.4 Å: in charge +5, +4 and +3, N261 and Zn42; in charge +2, Zn42; in charge +1, 0 and −1, Zn51. The energies and levels of such a charge include that rearrangement. In HSE06's charge +5, +4, +3 and +2 the stack has rebonded well beyond the defect, and an atom over 5 Å away has moved by over 1 Å. Its energy and levels include that rearrangement. A cell of twice the area moves HSE06's energy of charge +2 by +0.16 eV, so the values aren't converged to better than that. In a cell of twice the area, charge −1 relaxed to other bonds, which is part of its change there. In HSE06's charge +5, +4 and +3 the atoms that have moved or rebonded reach nearly or right across the cell, so that form may need its own periodic images. ", "HSE06": 2.26, "HISS": 2.88, "TASK": 1.4, "r²SCAN": 1.32}, {"member": "1.5 Å into the amorphous InGa₃Zn₂O₈ from interface 1, amorphous InGa₃Zn₂O₈ under amorphous HfO₂ (at O213, which was bonded to two Ga and one Hf)", "note": "In HSE06 these two charges are never the lowest together. In r²SCAN charge +3 lies 0.17 eV lower, by its relaxation alone, once the defect has moved to a site nearby, which isn't counted here. In HSE06 these atoms have left their sites in the clean stack, by up to 3.3 Å: in charge +5, N261, Zn42, Zn51, O114, Hf161 and O257; in charge +4, N261, Zn42, O114 and Hf161; in charge +3 and +2, N261, Zn42, Zn51, Zn60, O114, Hf161 and O257; in charge +1, Zn51 and O114. The energies and levels of such a charge include that rearrangement. In HSE06's charge +5, +4, +3 and +2 the stack has rebonded well beyond the defect, and an atom over 5 Å away has moved by over 1 Å. Its energy and levels include that rearrangement. In HSE06's charge +5, +4, +3, +2 and +1 the atoms that have moved or rebonded reach nearly or right across the cell, so that form may need its own periodic images. A cell of twice the area gave no check of it.", "HSE06": 2.39, "HISS": 2.82, "TASK": 1.86, "r²SCAN": 1.44}, {"member": "0.6 Å into the amorphous InGa₃Zn₂O₈ from interface 1, amorphous InGa₃Zn₂O₈ under amorphous HfO₂ (at O257, which was bonded to one Ga, one Hf and one Zn)", "note": "In HSE06 these atoms have left their sites in the clean stack, by up to 2.5 Å: in charge +5, Zn42, O88, O139 and O210; in charge +4 and +3, O88, O117 and O139; in charge +2 and +1, O88 and O117. The energies and levels of such a charge include that rearrangement. In charge +5 the atoms ended in different forms in HSE06 and r²SCAN, so part of their difference is one of structure. In HSE06's charge +5, +4, +3, +2 and +1 the stack has rebonded well beyond the defect, and an atom over 5 Å away has moved by over 1 Å. Its energy and levels include that rearrangement. In HSE06's charge +5, +4, +3, +2 and +1 the atoms that have moved or rebonded reach nearly or right across the cell, so that form may need its own periodic images. In HSE06 the far atoms' potential fits the model of charge +5 poorly, so its correction is less sure.", "HSE06": 2.02, "HISS": 2.63, "TASK": 1.31, "r²SCAN": 1.08}, {"member": "0.1 Å into the amorphous InGa₃Zn₂O₈ from interface 1, amorphous InGa₃Zn₂O₈ under amorphous HfO₂ (at O113, which was bonded to two Hf and one In)", "note": "In HSE06 these atoms have left their sites in the clean stack, by up to 2.8 Å: in charge +5, +4 and +1, N261, Ga15, Zn42, O91 and Hf144; in charge +3, N261, Ga15, Zn42 and Hf144; in charge +2, Ga15, Zn42 and Hf144; in charge −1, Zn51. The energies and levels of such a charge include that rearrangement. In charge +1, 0 and −1 the atoms ended in different forms in HSE06 and r²SCAN, so part of their difference is one of structure. In HSE06's charge +5, +4, +3, +2 and +1 the stack has rebonded well beyond the defect, and an atom over 5 Å away has moved by over 1 Å. Its energy and levels include that rearrangement. In HSE06's charge +5, +4, +3, +2 and +1 the atoms that have moved or rebonded reach nearly or right across the cell, so that form may need its own periodic images. ", "HSE06": 2.31, "HISS": 2.87, "TASK": 0.56}, {"member": "1.1 Å into the amorphous HfO₂ from interface 1, amorphous InGa₃Zn₂O₈ under amorphous HfO₂ (at O210, which was bonded to three Hf)", "note": "In HSE06 these two charges are never the lowest together. In HSE06 these atoms have left their sites in the clean stack, by up to 2.4 Å: in charge +5 and +4, N261, Zn41 and O221; in charge +3, N261 and O221; in charge +2, O229; in charge +1, N261. The energies and levels of such a charge include that rearrangement. In HSE06's charge +5, +4, +3, +2 and +1 the stack has rebonded well beyond the defect, and an atom over 5 Å away has moved by over 1 Å. Its energy and levels include that rearrangement. In HSE06's charge +5, +4, +3, +2 and +1 the atoms that have moved or rebonded reach nearly or right across the cell, so that form may need its own periodic images. ", "HSE06": 2.48, "HISS": 3.15, "TASK": 1.44, "r²SCAN": 1.56}, {"member": "1.9 Å into the amorphous HfO₂ from interface 1, amorphous InGa₃Zn₂O₈ under amorphous HfO₂ (at O193, which was bonded to three Hf and one Zn)", "note": "In HSE06 these two charges are never the lowest together. In HSE06 these atoms have left their sites in the clean stack, by up to 2.0 Å: in charge +5, +4 and +3, N261, O97 and Hf178. The energies and levels of such a charge include that rearrangement. In HSE06's charge +5, +4, +3, +2 and +1 the stack has rebonded well beyond the defect, and an atom over 5 Å away has moved by over 1 Å. Its energy and levels include that rearrangement. In HSE06's charge +5, +4 and +3 the atoms that have moved or rebonded reach nearly or right across the cell, so that form may need its own periodic images. ", "HSE06": 3.08, "HISS": 3.65, "TASK": 2.35}, {"member": "5.5 Å into the amorphous HfO₂ from interface 1, amorphous InGa₃Zn₂O₈ under amorphous HfO₂ (at O221, which was bonded to four Hf)", "note": "In HSE06 these two charges are never the lowest together. In HSE06 these atoms have left their sites in the clean stack, by up to 2.6 Å: in charge +5, +4, +2 and +1, N261 and O131; in charge +3, N261. The energies and levels of such a charge include that rearrangement. In charge 0 the atoms ended in different forms in HSE06 and r²SCAN, so part of their difference is one of structure. A cell of twice the area moves HSE06's energy of charge +5 by -0.26 eV and +4 by -0.23 eV, so the values aren't converged to better than that. In a cell of twice the area, charge +4 relaxed to other bonds, which is part of its change there.", "HSE06": 2.7, "HISS": 3.17, "TASK": 1.26, "r²SCAN": 1.56}]}, {"quantity": "the level +4/0, in eV over the valence edge of amorphous InGa₃Zn₂O₈", "methods_and_checks": ["Plane-wave PAW DFT, with waves that fade out about a cutoff of 510 eV and end at 561, the one k-point (¼, ¼, ¼) and 0.01 eV of Gaussian smearing. The meta-GGA r²SCAN and the screened hybrid HSE06 each relaxed all the atoms, at a fixed lattice. Each cell is a periodic stack of 200 to 350 atoms or so, and a charge's images are corrected for in a model of layered dielectrics. Each charge has the lowest form that a search found near that site with the charge kept at the defect. Where a level lies outside the stack's gap, one of its charges is only metastable, and may lie several eV over a form that gives its carrier to the bands. A layer's band edges are calculated apart, in the same functional on a k-mesh, and lined up by the potential at its inner atoms. They are the bulk material's, and lack a thin layer's confinement, though a monolayer's are those of the lone sheet. A crystal's have r²SCAN's shift from spin–orbit coupling, which nothing else has, and a glass's lie in the tails of its bands. Against 10 measured levels of dangling bonds at Si and SiC under SiO₂, HSE06 was 0.58 eV off on average (28% of the gap). That failed our check, as it did no better between like cases than predicting no change. On Si its +1/0 levels were on average 0.31 eV too low (28%), and its 0/−1 levels 0.13 eV too high (12%). On SiC those of a C adatom over a second-layer C, which may not be the measured centre, were 2.01 eV too high (62%). Against 46 measured levels of main-group defects in bulk crystals, placed in the middle of such stacks' channels, HSE06 gave a value for 43, and was 0.13 eV off on average (7% of the gap). That missed our marks, but beat predicting no change between like cases. Against 24 measured levels of transition metals placed likewise, HSE06 was 0.18 eV off on average (13% of the gap). That passed our check. Against 9 measured levels in insulators, which are less surely assigned, HSE06 gave a value for 7, and was 0.54 eV off on average (8% of the insulator's calculated gap), mostly too low. That missed our marks, but beat predicting no change between like cases. Against 36 measured valence offsets at insulators, HSE06 was 0.73 eV off on average (36% of their size), mostly too low. That missed our marks, but beat predicting no change between like cases. HSE06's isotropic hyperfine couplings were a median of 22% from 9 measured ones. That missed our marks, but beat predicting no change between like cases."], "members": [{"member": "6.4 Å into the amorphous InGa₃Zn₂O₈ from interface 1, amorphous InGa₃Zn₂O₈ under amorphous HfO₂ (at O65, which was bonded to two Ga and one In)", "note": "In HSE06 these atoms have left their sites in the clean stack, by up to 2.4 Å: in charge +5, O218 and O250; in charge +4, Zn42, O218 and O250; in charge +3, Zn42 and O250. The energies and levels of such a charge include that rearrangement. In HSE06's charge +5, +4 and +3 the stack has rebonded well beyond the defect, and an atom over 5 Å away has moved by over 1 Å. Its energy and levels include that rearrangement. In HSE06's charge +4 and +3 the atoms that have moved or rebonded reach nearly or right across the cell, so that form may need its own periodic images. ", "HSE06": 1.63, "TASK": 0.65, "r²SCAN": 0.64}, {"member": "2.3 Å into the amorphous InGa₃Zn₂O₈ from interface 1, amorphous InGa₃Zn₂O₈ under amorphous HfO₂ (at O227, which was bonded to two Ga and one In)", "note": "In HSE06 these atoms have left their sites in the clean stack, by up to 2.4 Å: in charge +5, +4 and +3, N261 and Zn42; in charge +2, Zn42; in charge +1, 0 and −1, Zn51. The energies and levels of such a charge include that rearrangement. In HSE06's charge +5, +4, +3 and +2 the stack has rebonded well beyond the defect, and an atom over 5 Å away has moved by over 1 Å. Its energy and levels include that rearrangement. A cell of twice the area moves HSE06's energy of charge +2 by +0.16 eV, so the values aren't converged to better than that. In a cell of twice the area, charge −1 relaxed to other bonds, which is part of its change there. In HSE06's charge +5, +4 and +3 the atoms that have moved or rebonded reach nearly or right across the cell, so that form may need its own periodic images. ", "HSE06": 2.22, "HISS": 2.76, "TASK": 1.2, "r²SCAN": 1.22}]}, {"quantity": "the level +1/0, in eV over the valence edge of amorphous InGa₃Zn₂O₈", "methods_and_checks": ["Plane-wave PAW DFT, with waves that fade out about a cutoff of 510 eV and end at 561, the one k-point (¼, ¼, ¼) and 0.01 eV of Gaussian smearing. The meta-GGA r²SCAN and the screened hybrid HSE06 each relaxed all the atoms, at a fixed lattice. Each cell is a periodic stack of 200 to 350 atoms or so, and a charge's images are corrected for in a model of layered dielectrics. Each charge has the lowest form that a search found near that site with the charge kept at the defect. Where a level lies outside the stack's gap, one of its charges is only metastable, and may lie several eV over a form that gives its carrier to the bands. A layer's band edges are calculated apart, in the same functional on a k-mesh, and lined up by the potential at its inner atoms. They are the bulk material's, and lack a thin layer's confinement, though a monolayer's are those of the lone sheet. A crystal's have r²SCAN's shift from spin–orbit coupling, which nothing else has, and a glass's lie in the tails of its bands. Against 10 measured levels of dangling bonds at Si and SiC under SiO₂, HSE06 was 0.58 eV off on average (28% of the gap). That failed our check, as it did no better between like cases than predicting no change. On Si its +1/0 levels were on average 0.31 eV too low (28%), and its 0/−1 levels 0.13 eV too high (12%). On SiC those of a C adatom over a second-layer C, which may not be the measured centre, were 2.01 eV too high (62%). Against 46 measured levels of main-group defects in bulk crystals, placed in the middle of such stacks' channels, HSE06 gave a value for 43, and was 0.13 eV off on average (7% of the gap). That missed our marks, but beat predicting no change between like cases. Against 24 measured levels of transition metals placed likewise, HSE06 was 0.18 eV off on average (13% of the gap). That passed our check. Against 9 measured levels in insulators, which are less surely assigned, HSE06 gave a value for 7, and was 0.54 eV off on average (8% of the insulator's calculated gap), mostly too low. That missed our marks, but beat predicting no change between like cases. Against 36 measured valence offsets at insulators, HSE06 was 0.73 eV off on average (36% of their size), mostly too low. That missed our marks, but beat predicting no change between like cases. HSE06's isotropic hyperfine couplings were a median of 22% from 9 measured ones. That missed our marks, but beat predicting no change between like cases."], "members": [{"member": "6.4 Å into the amorphous InGa₃Zn₂O₈ from interface 1, amorphous InGa₃Zn₂O₈ under amorphous HfO₂ (at O65, which was bonded to two Ga and one In)", "note": "In HSE06 these two charges are never the lowest together. In HSE06 these atoms have left their sites in the clean stack, by up to 2.4 Å: in charge +5, O218 and O250; in charge +4, Zn42, O218 and O250; in charge +3, Zn42 and O250. The energies and levels of such a charge include that rearrangement. In HSE06's charge +5, +4 and +3 the stack has rebonded well beyond the defect, and an atom over 5 Å away has moved by over 1 Å. Its energy and levels include that rearrangement. In HSE06's charge +4 and +3 the atoms that have moved or rebonded reach nearly or right across the cell, so that form may need its own periodic images. ", "HSE06": 1.56, "HISS": 1.95, "TASK": 0.44, "r²SCAN": 0.5}, {"member": "2.3 Å into the amorphous InGa₃Zn₂O₈ from interface 1, amorphous InGa₃Zn₂O₈ under amorphous HfO₂ (at O227, which was bonded to two Ga and one In)", "note": "In HSE06 these atoms have left their sites in the clean stack, by up to 2.4 Å: in charge +5, +4 and +3, N261 and Zn42; in charge +2, Zn42; in charge +1, 0 and −1, Zn51. The energies and levels of such a charge include that rearrangement. In HSE06's charge +5, +4, +3 and +2 the stack has rebonded well beyond the defect, and an atom over 5 Å away has moved by over 1 Å. Its energy and levels include that rearrangement. A cell of twice the area moves HSE06's energy of charge +2 by +0.16 eV, so the values aren't converged to better than that. In a cell of twice the area, charge −1 relaxed to other bonds, which is part of its change there. In HSE06's charge +5, +4 and +3 the atoms that have moved or rebonded reach nearly or right across the cell, so that form may need its own periodic images. ", "HSE06": 2.27, "HISS": 2.63, "TASK": 1.13, "r²SCAN": 1.18}, {"member": "1.5 Å into the amorphous InGa₃Zn₂O₈ from interface 1, amorphous InGa₃Zn₂O₈ under amorphous HfO₂ (at O213, which was bonded to two Ga and one Hf)", "note": "In HSE06 these two charges are never the lowest together. In r²SCAN charge +3 lies 0.17 eV lower, by its relaxation alone, once the defect has moved to a site nearby, which isn't counted here. In HSE06 these atoms have left their sites in the clean stack, by up to 3.3 Å: in charge +5, N261, Zn42, Zn51, O114, Hf161 and O257; in charge +4, N261, Zn42, O114 and Hf161; in charge +3 and +2, N261, Zn42, Zn51, Zn60, O114, Hf161 and O257; in charge +1, Zn51 and O114. The energies and levels of such a charge include that rearrangement. In HSE06's charge +5, +4, +3 and +2 the stack has rebonded well beyond the defect, and an atom over 5 Å away has moved by over 1 Å. Its energy and levels include that rearrangement. In HSE06's charge +5, +4, +3, +2 and +1 the atoms that have moved or rebonded reach nearly or right across the cell, so that form may need its own periodic images. A cell of twice the area gave no check of it.", "HSE06": 3.4, "HISS": 3.83, "TASK": 2.15, "r²SCAN": 2.31}, {"member": "0.6 Å into the amorphous InGa₃Zn₂O₈ from interface 1, amorphous InGa₃Zn₂O₈ under amorphous HfO₂ (at O257, which was bonded to one Ga, one Hf and one Zn)", "note": "In HSE06 these two charges are never the lowest together. In HSE06 these atoms have left their sites in the clean stack, by up to 2.5 Å: in charge +5, Zn42, O88, O139 and O210; in charge +4 and +3, O88, O117 and O139; in charge +2 and +1, O88 and O117. The energies and levels of such a charge include that rearrangement. In charge +5 the atoms ended in different forms in HSE06 and r²SCAN, so part of their difference is one of structure. In HSE06's charge +5, +4, +3, +2 and +1 the stack has rebonded well beyond the defect, and an atom over 5 Å away has moved by over 1 Å. Its energy and levels include that rearrangement. In HSE06's charge +5, +4, +3, +2 and +1 the atoms that have moved or rebonded reach nearly or right across the cell, so that form may need its own periodic images. In HSE06 the far atoms' potential fits the model of charge +5 poorly, so its correction is less sure.", "HSE06": 3.01, "HISS": 3.37, "TASK": 1.88}, {"member": "0.1 Å into the amorphous InGa₃Zn₂O₈ from interface 1, amorphous InGa₃Zn₂O₈ under amorphous HfO₂ (at O113, which was bonded to two Hf and one In)", "note": "In HSE06 these two charges are never the lowest together. In HSE06 these atoms have left their sites in the clean stack, by up to 2.8 Å: in charge +5, +4 and +1, N261, Ga15, Zn42, O91 and Hf144; in charge +3, N261, Ga15, Zn42 and Hf144; in charge +2, Ga15, Zn42 and Hf144; in charge −1, Zn51. The energies and levels of such a charge include that rearrangement. In charge +1, 0 and −1 the atoms ended in different forms in HSE06 and r²SCAN, so part of their difference is one of structure. In HSE06's charge +5, +4, +3, +2 and +1 the stack has rebonded well beyond the defect, and an atom over 5 Å away has moved by over 1 Å. Its energy and levels include that rearrangement. In HSE06's charge +5, +4, +3, +2 and +1 the atoms that have moved or rebonded reach nearly or right across the cell, so that form may need its own periodic images. "}, {"member": "1.1 Å into the amorphous HfO₂ from interface 1, amorphous InGa₃Zn₂O₈ under amorphous HfO₂ (at O210, which was bonded to three Hf)", "note": "In HSE06 these two charges are never the lowest together. In HSE06 these atoms have left their sites in the clean stack, by up to 2.4 Å: in charge +5 and +4, N261, Zn41 and O221; in charge +3, N261 and O221; in charge +2, O229; in charge +1, N261. The energies and levels of such a charge include that rearrangement. In HSE06's charge +5, +4, +3, +2 and +1 the stack has rebonded well beyond the defect, and an atom over 5 Å away has moved by over 1 Å. Its energy and levels include that rearrangement. In HSE06's charge +5, +4, +3, +2 and +1 the atoms that have moved or rebonded reach nearly or right across the cell, so that form may need its own periodic images. ", "HSE06": 2.42, "HISS": 2.83, "TASK": 1.61, "r²SCAN": 1.35}, {"member": "1.9 Å into the amorphous HfO₂ from interface 1, amorphous InGa₃Zn₂O₈ under amorphous HfO₂ (at O193, which was bonded to three Hf and one Zn)", "note": "In HSE06 these two charges are never the lowest together. In HSE06 these atoms have left their sites in the clean stack, by up to 2.0 Å: in charge +5, +4 and +3, N261, O97 and Hf178. The energies and levels of such a charge include that rearrangement. In HSE06's charge +5, +4, +3, +2 and +1 the stack has rebonded well beyond the defect, and an atom over 5 Å away has moved by over 1 Å. Its energy and levels include that rearrangement. In HSE06's charge +5, +4 and +3 the atoms that have moved or rebonded reach nearly or right across the cell, so that form may need its own periodic images. ", "HSE06": 3.21, "HISS": 3.82, "TASK": 1.94, "r²SCAN": 2.0}, {"member": "5.5 Å into the amorphous HfO₂ from interface 1, amorphous InGa₃Zn₂O₈ under amorphous HfO₂ (at O221, which was bonded to four Hf)", "note": "In HSE06 these two charges are never the lowest together. In HSE06 these atoms have left their sites in the clean stack, by up to 2.6 Å: in charge +5, +4, +2 and +1, N261 and O131; in charge +3, N261. The energies and levels of such a charge include that rearrangement. In charge 0 the atoms ended in different forms in HSE06 and r²SCAN, so part of their difference is one of structure. A cell of twice the area moves HSE06's energy of charge +5 by -0.26 eV and +4 by -0.23 eV, so the values aren't converged to better than that. In a cell of twice the area, charge +4 relaxed to other bonds, which is part of its change there.", "HSE06": 2.5, "HISS": 2.91, "TASK": 1.5, "r²SCAN": 1.46}]}, {"quantity": "the level 0/−1, in eV over the valence edge of amorphous InGa₃Zn₂O₈", "methods_and_checks": ["Plane-wave PAW DFT, with waves that fade out about a cutoff of 510 eV and end at 561, the one k-point (¼, ¼, ¼) and 0.01 eV of Gaussian smearing. The meta-GGA r²SCAN and the screened hybrid HSE06 each relaxed all the atoms, at a fixed lattice. Each cell is a periodic stack of 200 to 350 atoms or so, and a charge's images are corrected for in a model of layered dielectrics. Each charge has the lowest form that a search found near that site with the charge kept at the defect. Where a level lies outside the stack's gap, one of its charges is only metastable, and may lie several eV over a form that gives its carrier to the bands. A layer's band edges are calculated apart, in the same functional on a k-mesh, and lined up by the potential at its inner atoms. They are the bulk material's, and lack a thin layer's confinement, though a monolayer's are those of the lone sheet. A crystal's have r²SCAN's shift from spin–orbit coupling, which nothing else has, and a glass's lie in the tails of its bands. Against 10 measured levels of dangling bonds at Si and SiC under SiO₂, HSE06 was 0.58 eV off on average (28% of the gap). That failed our check, as it did no better between like cases than predicting no change. On Si its +1/0 levels were on average 0.31 eV too low (28%), and its 0/−1 levels 0.13 eV too high (12%). On SiC those of a C adatom over a second-layer C, which may not be the measured centre, were 2.01 eV too high (62%). Against 46 measured levels of main-group defects in bulk crystals, placed in the middle of such stacks' channels, HSE06 gave a value for 43, and was 0.13 eV off on average (7% of the gap). That missed our marks, but beat predicting no change between like cases. Against 24 measured levels of transition metals placed likewise, HSE06 was 0.18 eV off on average (13% of the gap). That passed our check. Against 9 measured levels in insulators, which are less surely assigned, HSE06 gave a value for 7, and was 0.54 eV off on average (8% of the insulator's calculated gap), mostly too low. That missed our marks, but beat predicting no change between like cases. Against 36 measured valence offsets at insulators, HSE06 was 0.73 eV off on average (36% of their size), mostly too low. That missed our marks, but beat predicting no change between like cases. HSE06's isotropic hyperfine couplings were a median of 22% from 9 measured ones. That missed our marks, but beat predicting no change between like cases."], "members": [{"member": "6.4 Å into the amorphous InGa₃Zn₂O₈ from interface 1, amorphous InGa₃Zn₂O₈ under amorphous HfO₂ (at O65, which was bonded to two Ga and one In)", "note": "In HSE06 these atoms have left their sites in the clean stack, by up to 2.4 Å: in charge +5, O218 and O250; in charge +4, Zn42, O218 and O250; in charge +3, Zn42 and O250. The energies and levels of such a charge include that rearrangement. In HSE06's charge +5, +4 and +3 the stack has rebonded well beyond the defect, and an atom over 5 Å away has moved by over 1 Å. Its energy and levels include that rearrangement. In HSE06's charge +4 and +3 the atoms that have moved or rebonded reach nearly or right across the cell, so that form may need its own periodic images. ", "HSE06": 1.75, "TASK": 1.04, "r²SCAN": 0.98}, {"member": "2.3 Å into the amorphous InGa₃Zn₂O₈ from interface 1, amorphous InGa₃Zn₂O₈ under amorphous HfO₂ (at O227, which was bonded to two Ga and one In)", "note": "In HSE06 these atoms have left their sites in the clean stack, by up to 2.4 Å: in charge +5, +4 and +3, N261 and Zn42; in charge +2, Zn42; in charge +1, 0 and −1, Zn51. The energies and levels of such a charge include that rearrangement. In HSE06's charge +5, +4, +3 and +2 the stack has rebonded well beyond the defect, and an atom over 5 Å away has moved by over 1 Å. Its energy and levels include that rearrangement. A cell of twice the area moves HSE06's energy of charge +2 by +0.16 eV, so the values aren't converged to better than that. In a cell of twice the area, charge −1 relaxed to other bonds, which is part of its change there. In HSE06's charge +5, +4 and +3 the atoms that have moved or rebonded reach nearly or right across the cell, so that form may need its own periodic images. ", "HSE06": 2.53, "HISS": 3.49, "TASK": 1.33, "r²SCAN": 1.56}, {"member": "1.5 Å into the amorphous InGa₃Zn₂O₈ from interface 1, amorphous InGa₃Zn₂O₈ under amorphous HfO₂ (at O213, which was bonded to two Ga and one Hf)", "note": "In HSE06 these two charges are never the lowest together. In r²SCAN charge +3 lies 0.17 eV lower, by its relaxation alone, once the defect has moved to a site nearby, which isn't counted here. In HSE06 these atoms have left their sites in the clean stack, by up to 3.3 Å: in charge +5, N261, Zn42, Zn51, O114, Hf161 and O257; in charge +4, N261, Zn42, O114 and Hf161; in charge +3 and +2, N261, Zn42, Zn51, Zn60, O114, Hf161 and O257; in charge +1, Zn51 and O114. The energies and levels of such a charge include that rearrangement. In HSE06's charge +5, +4, +3 and +2 the stack has rebonded well beyond the defect, and an atom over 5 Å away has moved by over 1 Å. Its energy and levels include that rearrangement. In HSE06's charge +5, +4, +3, +2 and +1 the atoms that have moved or rebonded reach nearly or right across the cell, so that form may need its own periodic images. A cell of twice the area gave no check of it.", "HSE06": 2.01, "HISS": 2.73, "TASK": 1.08, "r²SCAN": 1.18}, {"member": "0.6 Å into the amorphous InGa₃Zn₂O₈ from interface 1, amorphous InGa₃Zn₂O₈ under amorphous HfO₂ (at O257, which was bonded to one Ga, one Hf and one Zn)", "note": "In HSE06 these two charges are never the lowest together. In HSE06 these atoms have left their sites in the clean stack, by up to 2.5 Å: in charge +5, Zn42, O88, O139 and O210; in charge +4 and +3, O88, O117 and O139; in charge +2 and +1, O88 and O117. The energies and levels of such a charge include that rearrangement. In charge +5 the atoms ended in different forms in HSE06 and r²SCAN, so part of their difference is one of structure. In HSE06's charge +5, +4, +3, +2 and +1 the stack has rebonded well beyond the defect, and an atom over 5 Å away has moved by over 1 Å. Its energy and levels include that rearrangement. In HSE06's charge +5, +4, +3, +2 and +1 the atoms that have moved or rebonded reach nearly or right across the cell, so that form may need its own periodic images. In HSE06 the far atoms' potential fits the model of charge +5 poorly, so its correction is less sure.", "HSE06": 2.42, "HISS": 3.11, "TASK": 1.6}, {"member": "0.1 Å into the amorphous InGa₃Zn₂O₈ from interface 1, amorphous InGa₃Zn₂O₈ under amorphous HfO₂ (at O113, which was bonded to two Hf and one In)", "note": "In HSE06 these two charges are never the lowest together. In HSE06 these atoms have left their sites in the clean stack, by up to 2.8 Å: in charge +5, +4 and +1, N261, Ga15, Zn42, O91 and Hf144; in charge +3, N261, Ga15, Zn42 and Hf144; in charge +2, Ga15, Zn42 and Hf144; in charge −1, Zn51. The energies and levels of such a charge include that rearrangement. In charge +1, 0 and −1 the atoms ended in different forms in HSE06 and r²SCAN, so part of their difference is one of structure. In HSE06's charge +5, +4, +3, +2 and +1 the stack has rebonded well beyond the defect, and an atom over 5 Å away has moved by over 1 Å. Its energy and levels include that rearrangement. In HSE06's charge +5, +4, +3, +2 and +1 the atoms that have moved or rebonded reach nearly or right across the cell, so that form may need its own periodic images. ", "HISS": 2.77, "TASK": 1.42, "r²SCAN": 1.32}, {"member": "1.1 Å into the amorphous HfO₂ from interface 1, amorphous InGa₃Zn₂O₈ under amorphous HfO₂ (at O210, which was bonded to three Hf)", "note": "In HSE06 these two charges are never the lowest together. In HSE06 these atoms have left their sites in the clean stack, by up to 2.4 Å: in charge +5 and +4, N261, Zn41 and O221; in charge +3, N261 and O221; in charge +2, O229; in charge +1, N261. The energies and levels of such a charge include that rearrangement. In HSE06's charge +5, +4, +3, +2 and +1 the stack has rebonded well beyond the defect, and an atom over 5 Å away has moved by over 1 Å. Its energy and levels include that rearrangement. In HSE06's charge +5, +4, +3, +2 and +1 the atoms that have moved or rebonded reach nearly or right across the cell, so that form may need its own periodic images. ", "HSE06": 2.12, "HISS": 2.79, "TASK": 1.19, "r²SCAN": 1.28}, {"member": "1.9 Å into the amorphous HfO₂ from interface 1, amorphous InGa₃Zn₂O₈ under amorphous HfO₂ (at O193, which was bonded to three Hf and one Zn)", "note": "In HSE06 these two charges are never the lowest together. In HSE06 these atoms have left their sites in the clean stack, by up to 2.0 Å: in charge +5, +4 and +3, N261, O97 and Hf178. The energies and levels of such a charge include that rearrangement. In HSE06's charge +5, +4, +3, +2 and +1 the stack has rebonded well beyond the defect, and an atom over 5 Å away has moved by over 1 Å. Its energy and levels include that rearrangement. In HSE06's charge +5, +4 and +3 the atoms that have moved or rebonded reach nearly or right across the cell, so that form may need its own periodic images. ", "HSE06": 2.12, "HISS": 2.72, "TASK": 1.33, "r²SCAN": 1.35}, {"member": "5.5 Å into the amorphous HfO₂ from interface 1, amorphous InGa₃Zn₂O₈ under amorphous HfO₂ (at O221, which was bonded to four Hf)", "note": "In HSE06 these two charges are never the lowest together. In HSE06 these atoms have left their sites in the clean stack, by up to 2.6 Å: in charge +5, +4, +2 and +1, N261 and O131; in charge +3, N261. The energies and levels of such a charge include that rearrangement. In charge 0 the atoms ended in different forms in HSE06 and r²SCAN, so part of their difference is one of structure. A cell of twice the area moves HSE06's energy of charge +5 by -0.26 eV and +4 by -0.23 eV, so the values aren't converged to better than that. In a cell of twice the area, charge +4 relaxed to other bonds, which is part of its change there.", "HSE06": 2.46, "HISS": 3.14, "TASK": 1.7}]}, {"quantity": "the formation energy of charge +5, in eV, with atoms exchanged with their elements and the Fermi level at the valence edge of amorphous InGa₃Zn₂O₈", "methods_and_checks": ["Plane-wave PAW DFT, with waves that fade out about a cutoff of 510 eV and end at 561, the one k-point (¼, ¼, ¼) and 0.01 eV of Gaussian smearing. The meta-GGA r²SCAN and the screened hybrid HSE06 each relaxed all the atoms, at a fixed lattice. Each cell is a periodic stack of 200 to 350 atoms or so, and a charge's images are corrected for in a model of layered dielectrics. Each charge has the lowest form that a search found near that site with the charge kept at the defect. Where a level lies outside the stack's gap, one of its charges is only metastable, and may lie several eV over a form that gives its carrier to the bands. A layer's band edges are calculated apart, in the same functional on a k-mesh, and lined up by the potential at its inner atoms. They are the bulk material's, and lack a thin layer's confinement, though a monolayer's are those of the lone sheet. A crystal's have r²SCAN's shift from spin–orbit coupling, which nothing else has, and a glass's lie in the tails of its bands. Against 10 measured levels of dangling bonds at Si and SiC under SiO₂, HSE06 was 0.58 eV off on average (28% of the gap). That failed our check, as it did no better between like cases than predicting no change. On Si its +1/0 levels were on average 0.31 eV too low (28%), and its 0/−1 levels 0.13 eV too high (12%). On SiC those of a C adatom over a second-layer C, which may not be the measured centre, were 2.01 eV too high (62%). Against 46 measured levels of main-group defects in bulk crystals, placed in the middle of such stacks' channels, HSE06 gave a value for 43, and was 0.13 eV off on average (7% of the gap). That missed our marks, but beat predicting no change between like cases. Against 24 measured levels of transition metals placed likewise, HSE06 was 0.18 eV off on average (13% of the gap). That passed our check. Against 9 measured levels in insulators, which are less surely assigned, HSE06 gave a value for 7, and was 0.54 eV off on average (8% of the insulator's calculated gap), mostly too low. That missed our marks, but beat predicting no change between like cases. Against 36 measured valence offsets at insulators, HSE06 was 0.73 eV off on average (36% of their size), mostly too low. That missed our marks, but beat predicting no change between like cases. HSE06's isotropic hyperfine couplings were a median of 22% from 9 measured ones. That missed our marks, but beat predicting no change between like cases."], "members": [{"member": "6.4 Å into the amorphous InGa₃Zn₂O₈ from interface 1, amorphous InGa₃Zn₂O₈ under amorphous HfO₂ (at O65, which was bonded to two Ga and one In)", "note": "In HSE06 these atoms have left their sites in the clean stack, by up to 2.4 Å: in charge +5, O218 and O250; in charge +4, Zn42, O218 and O250; in charge +3, Zn42 and O250. The energies and levels of such a charge include that rearrangement. In HSE06's charge +5, +4 and +3 the stack has rebonded well beyond the defect, and an atom over 5 Å away has moved by over 1 Å. Its energy and levels include that rearrangement. In HSE06's charge +4 and +3 the atoms that have moved or rebonded reach nearly or right across the cell, so that form may need its own periodic images. "}, {"member": "2.3 Å into the amorphous InGa₃Zn₂O₈ from interface 1, amorphous InGa₃Zn₂O₈ under amorphous HfO₂ (at O227, which was bonded to two Ga and one In)", "note": "In HSE06 these atoms have left their sites in the clean stack, by up to 2.4 Å: in charge +5, +4 and +3, N261 and Zn42; in charge +2, Zn42; in charge +1, 0 and −1, Zn51. The energies and levels of such a charge include that rearrangement. In HSE06's charge +5, +4, +3 and +2 the stack has rebonded well beyond the defect, and an atom over 5 Å away has moved by over 1 Å. Its energy and levels include that rearrangement. A cell of twice the area moves HSE06's energy of charge +2 by +0.16 eV, so the values aren't converged to better than that. In a cell of twice the area, charge −1 relaxed to other bonds, which is part of its change there. In HSE06's charge +5, +4 and +3 the atoms that have moved or rebonded reach nearly or right across the cell, so that form may need its own periodic images. ", "HSE06": -5.49, "HISS": -8.06, "r²SCAN": -0.68}, {"member": "1.5 Å into the amorphous InGa₃Zn₂O₈ from interface 1, amorphous InGa₃Zn₂O₈ under amorphous HfO₂ (at O213, which was bonded to two Ga and one Hf)", "note": "In r²SCAN charge +3 lies 0.17 eV lower, by its relaxation alone, once the defect has moved to a site nearby, which isn't counted here. In HSE06 these atoms have left their sites in the clean stack, by up to 3.3 Å: in charge +5, N261, Zn42, Zn51, O114, Hf161 and O257; in charge +4, N261, Zn42, O114 and Hf161; in charge +3 and +2, N261, Zn42, Zn51, Zn60, O114, Hf161 and O257; in charge +1, Zn51 and O114. The energies and levels of such a charge include that rearrangement. In HSE06's charge +5, +4, +3 and +2 the stack has rebonded well beyond the defect, and an atom over 5 Å away has moved by over 1 Å. Its energy and levels include that rearrangement. In HSE06's charge +5, +4, +3, +2 and +1 the atoms that have moved or rebonded reach nearly or right across the cell, so that form may need its own periodic images. A cell of twice the area gave no check of it.", "HSE06": -7.79, "HISS": -10.53, "r²SCAN": -2.84}, {"member": "0.6 Å into the amorphous InGa₃Zn₂O₈ from interface 1, amorphous InGa₃Zn₂O₈ under amorphous HfO₂ (at O257, which was bonded to one Ga, one Hf and one Zn)", "note": "In HSE06 these atoms have left their sites in the clean stack, by up to 2.5 Å: in charge +5, Zn42, O88, O139 and O210; in charge +4 and +3, O88, O117 and O139; in charge +2 and +1, O88 and O117. The energies and levels of such a charge include that rearrangement. In charge +5 the atoms ended in different forms in HSE06 and r²SCAN, so part of their difference is one of structure. In HSE06's charge +5, +4, +3, +2 and +1 the stack has rebonded well beyond the defect, and an atom over 5 Å away has moved by over 1 Å. Its energy and levels include that rearrangement. In HSE06's charge +5, +4, +3, +2 and +1 the atoms that have moved or rebonded reach nearly or right across the cell, so that form may need its own periodic images. In HSE06 the far atoms' potential fits the model of charge +5 poorly, so its correction is less sure.", "HSE06": -7.15, "HISS": -9.66, "r²SCAN": -1.98}, {"member": "0.1 Å into the amorphous InGa₃Zn₂O₈ from interface 1, amorphous InGa₃Zn₂O₈ under amorphous HfO₂ (at O113, which was bonded to two Hf and one In)", "note": "In HSE06 these atoms have left their sites in the clean stack, by up to 2.8 Å: in charge +5, +4 and +1, N261, Ga15, Zn42, O91 and Hf144; in charge +3, N261, Ga15, Zn42 and Hf144; in charge +2, Ga15, Zn42 and Hf144; in charge −1, Zn51. The energies and levels of such a charge include that rearrangement. In charge +1, 0 and −1 the atoms ended in different forms in HSE06 and r²SCAN, so part of their difference is one of structure. In HSE06's charge +5, +4, +3, +2 and +1 the stack has rebonded well beyond the defect, and an atom over 5 Å away has moved by over 1 Å. Its energy and levels include that rearrangement. In HSE06's charge +5, +4, +3, +2 and +1 the atoms that have moved or rebonded reach nearly or right across the cell, so that form may need its own periodic images. ", "HSE06": -8.6, "HISS": -10.91}, {"member": "1.1 Å into the amorphous HfO₂ from interface 1, amorphous InGa₃Zn₂O₈ under amorphous HfO₂ (at O210, which was bonded to three Hf)", "note": "In HSE06 these atoms have left their sites in the clean stack, by up to 2.4 Å: in charge +5 and +4, N261, Zn41 and O221; in charge +3, N261 and O221; in charge +2, O229; in charge +1, N261. The energies and levels of such a charge include that rearrangement. In HSE06's charge +5, +4, +3, +2 and +1 the stack has rebonded well beyond the defect, and an atom over 5 Å away has moved by over 1 Å. Its energy and levels include that rearrangement. In HSE06's charge +5, +4, +3, +2 and +1 the atoms that have moved or rebonded reach nearly or right across the cell, so that form may need its own periodic images. ", "HSE06": -6.42, "HISS": -9.0, "r²SCAN": -1.66}, {"member": "1.9 Å into the amorphous HfO₂ from interface 1, amorphous InGa₃Zn₂O₈ under amorphous HfO₂ (at O193, which was bonded to three Hf and one Zn)", "note": "In HSE06 these atoms have left their sites in the clean stack, by up to 2.0 Å: in charge +5, +4 and +3, N261, O97 and Hf178. The energies and levels of such a charge include that rearrangement. In HSE06's charge +5, +4, +3, +2 and +1 the stack has rebonded well beyond the defect, and an atom over 5 Å away has moved by over 1 Å. Its energy and levels include that rearrangement. In HSE06's charge +5, +4 and +3 the atoms that have moved or rebonded reach nearly or right across the cell, so that form may need its own periodic images. ", "HSE06": -8.4, "HISS": -10.75, "r²SCAN": -3.67}, {"member": "5.5 Å into the amorphous HfO₂ from interface 1, amorphous InGa₃Zn₂O₈ under amorphous HfO₂ (at O221, which was bonded to four Hf)", "note": "In HSE06 these atoms have left their sites in the clean stack, by up to 2.6 Å: in charge +5, +4, +2 and +1, N261 and O131; in charge +3, N261. The energies and levels of such a charge include that rearrangement. In charge 0 the atoms ended in different forms in HSE06 and r²SCAN, so part of their difference is one of structure. A cell of twice the area moves HSE06's energy of charge +5 by -0.26 eV and +4 by -0.23 eV, so the values aren't converged to better than that. In a cell of twice the area, charge +4 relaxed to other bonds, which is part of its change there.", "HSE06": -7.17, "HISS": -9.43, "r²SCAN": -2.42}]}, {"quantity": "the formation energy of charge +4, in eV, with atoms exchanged with their elements and the Fermi level at the valence edge of amorphous InGa₃Zn₂O₈", "methods_and_checks": ["Plane-wave PAW DFT, with waves that fade out about a cutoff of 510 eV and end at 561, the one k-point (¼, ¼, ¼) and 0.01 eV of Gaussian smearing. The meta-GGA r²SCAN and the screened hybrid HSE06 each relaxed all the atoms, at a fixed lattice. Each cell is a periodic stack of 200 to 350 atoms or so, and a charge's images are corrected for in a model of layered dielectrics. Each charge has the lowest form that a search found near that site with the charge kept at the defect. Where a level lies outside the stack's gap, one of its charges is only metastable, and may lie several eV over a form that gives its carrier to the bands. A layer's band edges are calculated apart, in the same functional on a k-mesh, and lined up by the potential at its inner atoms. They are the bulk material's, and lack a thin layer's confinement, though a monolayer's are those of the lone sheet. A crystal's have r²SCAN's shift from spin–orbit coupling, which nothing else has, and a glass's lie in the tails of its bands. Against 10 measured levels of dangling bonds at Si and SiC under SiO₂, HSE06 was 0.58 eV off on average (28% of the gap). That failed our check, as it did no better between like cases than predicting no change. On Si its +1/0 levels were on average 0.31 eV too low (28%), and its 0/−1 levels 0.13 eV too high (12%). On SiC those of a C adatom over a second-layer C, which may not be the measured centre, were 2.01 eV too high (62%). Against 46 measured levels of main-group defects in bulk crystals, placed in the middle of such stacks' channels, HSE06 gave a value for 43, and was 0.13 eV off on average (7% of the gap). That missed our marks, but beat predicting no change between like cases. Against 24 measured levels of transition metals placed likewise, HSE06 was 0.18 eV off on average (13% of the gap). That passed our check. Against 9 measured levels in insulators, which are less surely assigned, HSE06 gave a value for 7, and was 0.54 eV off on average (8% of the insulator's calculated gap), mostly too low. That missed our marks, but beat predicting no change between like cases. Against 36 measured valence offsets at insulators, HSE06 was 0.73 eV off on average (36% of their size), mostly too low. That missed our marks, but beat predicting no change between like cases. HSE06's isotropic hyperfine couplings were a median of 22% from 9 measured ones. That missed our marks, but beat predicting no change between like cases."], "members": [{"member": "6.4 Å into the amorphous InGa₃Zn₂O₈ from interface 1, amorphous InGa₃Zn₂O₈ under amorphous HfO₂ (at O65, which was bonded to two Ga and one In)", "note": "In HSE06 these atoms have left their sites in the clean stack, by up to 2.4 Å: in charge +5, O218 and O250; in charge +4, Zn42, O218 and O250; in charge +3, Zn42 and O250. The energies and levels of such a charge include that rearrangement. In HSE06's charge +5, +4 and +3 the stack has rebonded well beyond the defect, and an atom over 5 Å away has moved by over 1 Å. Its energy and levels include that rearrangement. In HSE06's charge +4 and +3 the atoms that have moved or rebonded reach nearly or right across the cell, so that form may need its own periodic images. "}, {"member": "2.3 Å into the amorphous InGa₃Zn₂O₈ from interface 1, amorphous InGa₃Zn₂O₈ under amorphous HfO₂ (at O227, which was bonded to two Ga and one In)", "note": "In HSE06 these atoms have left their sites in the clean stack, by up to 2.4 Å: in charge +5, +4 and +3, N261 and Zn42; in charge +2, Zn42; in charge +1, 0 and −1, Zn51. The energies and levels of such a charge include that rearrangement. In HSE06's charge +5, +4, +3 and +2 the stack has rebonded well beyond the defect, and an atom over 5 Å away has moved by over 1 Å. Its energy and levels include that rearrangement. A cell of twice the area moves HSE06's energy of charge +2 by +0.16 eV, so the values aren't converged to better than that. In a cell of twice the area, charge −1 relaxed to other bonds, which is part of its change there. In HSE06's charge +5, +4 and +3 the atoms that have moved or rebonded reach nearly or right across the cell, so that form may need its own periodic images. ", "HSE06": -4.61, "HISS": -6.91, "r²SCAN": -0.57}, {"member": "1.5 Å into the amorphous InGa₃Zn₂O₈ from interface 1, amorphous InGa₃Zn₂O₈ under amorphous HfO₂ (at O213, which was bonded to two Ga and one Hf)", "note": "In r²SCAN charge +3 lies 0.17 eV lower, by its relaxation alone, once the defect has moved to a site nearby, which isn't counted here. In HSE06 these atoms have left their sites in the clean stack, by up to 3.3 Å: in charge +5, N261, Zn42, Zn51, O114, Hf161 and O257; in charge +4, N261, Zn42, O114 and Hf161; in charge +3 and +2, N261, Zn42, Zn51, Zn60, O114, Hf161 and O257; in charge +1, Zn51 and O114. The energies and levels of such a charge include that rearrangement. In HSE06's charge +5, +4, +3 and +2 the stack has rebonded well beyond the defect, and an atom over 5 Å away has moved by over 1 Å. Its energy and levels include that rearrangement. In HSE06's charge +5, +4, +3, +2 and +1 the atoms that have moved or rebonded reach nearly or right across the cell, so that form may need its own periodic images. A cell of twice the area gave no check of it.", "HSE06": -5.66, "HISS": -7.91, "r²SCAN": -1.71}, {"member": "0.6 Å into the amorphous InGa₃Zn₂O₈ from interface 1, amorphous InGa₃Zn₂O₈ under amorphous HfO₂ (at O257, which was bonded to one Ga, one Hf and one Zn)", "note": "In HSE06 these atoms have left their sites in the clean stack, by up to 2.5 Å: in charge +5, Zn42, O88, O139 and O210; in charge +4 and +3, O88, O117 and O139; in charge +2 and +1, O88 and O117. The energies and levels of such a charge include that rearrangement. In charge +5 the atoms ended in different forms in HSE06 and r²SCAN, so part of their difference is one of structure. In HSE06's charge +5, +4, +3, +2 and +1 the stack has rebonded well beyond the defect, and an atom over 5 Å away has moved by over 1 Å. Its energy and levels include that rearrangement. In HSE06's charge +5, +4, +3, +2 and +1 the atoms that have moved or rebonded reach nearly or right across the cell, so that form may need its own periodic images. In HSE06 the far atoms' potential fits the model of charge +5 poorly, so its correction is less sure.", "HSE06": -5.22, "HISS": -7.3, "r²SCAN": -1.29}, {"member": "0.1 Å into the amorphous InGa₃Zn₂O₈ from interface 1, amorphous InGa₃Zn₂O₈ under amorphous HfO₂ (at O113, which was bonded to two Hf and one In)", "note": "In HSE06 these atoms have left their sites in the clean stack, by up to 2.8 Å: in charge +5, +4 and +1, N261, Ga15, Zn42, O91 and Hf144; in charge +3, N261, Ga15, Zn42 and Hf144; in charge +2, Ga15, Zn42 and Hf144; in charge −1, Zn51. The energies and levels of such a charge include that rearrangement. In charge +1, 0 and −1 the atoms ended in different forms in HSE06 and r²SCAN, so part of their difference is one of structure. In HSE06's charge +5, +4, +3, +2 and +1 the stack has rebonded well beyond the defect, and an atom over 5 Å away has moved by over 1 Å. Its energy and levels include that rearrangement. In HSE06's charge +5, +4, +3, +2 and +1 the atoms that have moved or rebonded reach nearly or right across the cell, so that form may need its own periodic images. ", "HSE06": -6.73, "HISS": -8.68}, {"member": "1.1 Å into the amorphous HfO₂ from interface 1, amorphous InGa₃Zn₂O₈ under amorphous HfO₂ (at O210, which was bonded to three Hf)", "note": "In HSE06 these atoms have left their sites in the clean stack, by up to 2.4 Å: in charge +5 and +4, N261, Zn41 and O221; in charge +3, N261 and O221; in charge +2, O229; in charge +1, N261. The energies and levels of such a charge include that rearrangement. In HSE06's charge +5, +4, +3, +2 and +1 the stack has rebonded well beyond the defect, and an atom over 5 Å away has moved by over 1 Å. Its energy and levels include that rearrangement. In HSE06's charge +5, +4, +3, +2 and +1 the atoms that have moved or rebonded reach nearly or right across the cell, so that form may need its own periodic images. ", "HSE06": -4.45, "HISS": -6.6, "r²SCAN": -0.57}, {"member": "1.9 Å into the amorphous HfO₂ from interface 1, amorphous InGa₃Zn₂O₈ under amorphous HfO₂ (at O193, which was bonded to three Hf and one Zn)", "note": "In HSE06 these atoms have left their sites in the clean stack, by up to 2.0 Å: in charge +5, +4 and +3, N261, O97 and Hf178. The energies and levels of such a charge include that rearrangement. In HSE06's charge +5, +4, +3, +2 and +1 the stack has rebonded well beyond the defect, and an atom over 5 Å away has moved by over 1 Å. Its energy and levels include that rearrangement. In HSE06's charge +5, +4 and +3 the atoms that have moved or rebonded reach nearly or right across the cell, so that form may need its own periodic images. ", "HSE06": -6.45, "HISS": -8.44}, {"member": "5.5 Å into the amorphous HfO₂ from interface 1, amorphous InGa₃Zn₂O₈ under amorphous HfO₂ (at O221, which was bonded to four Hf)", "note": "In HSE06 these atoms have left their sites in the clean stack, by up to 2.6 Å: in charge +5, +4, +2 and +1, N261 and O131; in charge +3, N261. The energies and levels of such a charge include that rearrangement. In charge 0 the atoms ended in different forms in HSE06 and r²SCAN, so part of their difference is one of structure. A cell of twice the area moves HSE06's energy of charge +5 by -0.26 eV and +4 by -0.23 eV, so the values aren't converged to better than that. In a cell of twice the area, charge +4 relaxed to other bonds, which is part of its change there.", "HSE06": -5.12, "HISS": -7.05}]}, {"quantity": "the formation energy of charge +3, in eV, with atoms exchanged with their elements and the Fermi level at the valence edge of amorphous InGa₃Zn₂O₈", "methods_and_checks": ["Plane-wave PAW DFT, with waves that fade out about a cutoff of 510 eV and end at 561, the one k-point (¼, ¼, ¼) and 0.01 eV of Gaussian smearing. The meta-GGA r²SCAN and the screened hybrid HSE06 each relaxed all the atoms, at a fixed lattice. Each cell is a periodic stack of 200 to 350 atoms or so, and a charge's images are corrected for in a model of layered dielectrics. Each charge has the lowest form that a search found near that site with the charge kept at the defect. Where a level lies outside the stack's gap, one of its charges is only metastable, and may lie several eV over a form that gives its carrier to the bands. A layer's band edges are calculated apart, in the same functional on a k-mesh, and lined up by the potential at its inner atoms. They are the bulk material's, and lack a thin layer's confinement, though a monolayer's are those of the lone sheet. A crystal's have r²SCAN's shift from spin–orbit coupling, which nothing else has, and a glass's lie in the tails of its bands. Against 10 measured levels of dangling bonds at Si and SiC under SiO₂, HSE06 was 0.58 eV off on average (28% of the gap). That failed our check, as it did no better between like cases than predicting no change. On Si its +1/0 levels were on average 0.31 eV too low (28%), and its 0/−1 levels 0.13 eV too high (12%). On SiC those of a C adatom over a second-layer C, which may not be the measured centre, were 2.01 eV too high (62%). Against 46 measured levels of main-group defects in bulk crystals, placed in the middle of such stacks' channels, HSE06 gave a value for 43, and was 0.13 eV off on average (7% of the gap). That missed our marks, but beat predicting no change between like cases. Against 24 measured levels of transition metals placed likewise, HSE06 was 0.18 eV off on average (13% of the gap). That passed our check. Against 9 measured levels in insulators, which are less surely assigned, HSE06 gave a value for 7, and was 0.54 eV off on average (8% of the insulator's calculated gap), mostly too low. That missed our marks, but beat predicting no change between like cases. Against 36 measured valence offsets at insulators, HSE06 was 0.73 eV off on average (36% of their size), mostly too low. That missed our marks, but beat predicting no change between like cases. HSE06's isotropic hyperfine couplings were a median of 22% from 9 measured ones. That missed our marks, but beat predicting no change between like cases."], "members": [{"member": "6.4 Å into the amorphous InGa₃Zn₂O₈ from interface 1, amorphous InGa₃Zn₂O₈ under amorphous HfO₂ (at O65, which was bonded to two Ga and one In)", "note": "In HSE06 these atoms have left their sites in the clean stack, by up to 2.4 Å: in charge +5, O218 and O250; in charge +4, Zn42, O218 and O250; in charge +3, Zn42 and O250. The energies and levels of such a charge include that rearrangement. In HSE06's charge +5, +4 and +3 the stack has rebonded well beyond the defect, and an atom over 5 Å away has moved by over 1 Å. Its energy and levels include that rearrangement. In HSE06's charge +4 and +3 the atoms that have moved or rebonded reach nearly or right across the cell, so that form may need its own periodic images. "}, {"member": "2.3 Å into the amorphous InGa₃Zn₂O₈ from interface 1, amorphous InGa₃Zn₂O₈ under amorphous HfO₂ (at O227, which was bonded to two Ga and one In)", "note": "In HSE06 these atoms have left their sites in the clean stack, by up to 2.4 Å: in charge +5, +4 and +3, N261 and Zn42; in charge +2, Zn42; in charge +1, 0 and −1, Zn51. The energies and levels of such a charge include that rearrangement. In HSE06's charge +5, +4, +3 and +2 the stack has rebonded well beyond the defect, and an atom over 5 Å away has moved by over 1 Å. Its energy and levels include that rearrangement. A cell of twice the area moves HSE06's energy of charge +2 by +0.16 eV, so the values aren't converged to better than that. In a cell of twice the area, charge −1 relaxed to other bonds, which is part of its change there. In HSE06's charge +5, +4 and +3 the atoms that have moved or rebonded reach nearly or right across the cell, so that form may need its own periodic images. ", "HSE06": -2.35, "HISS": -4.03, "r²SCAN": 0.75}, {"member": "1.5 Å into the amorphous InGa₃Zn₂O₈ from interface 1, amorphous InGa₃Zn₂O₈ under amorphous HfO₂ (at O213, which was bonded to two Ga and one Hf)", "note": "In r²SCAN charge +3 lies 0.17 eV lower, by its relaxation alone, once the defect has moved to a site nearby, which isn't counted here. In HSE06 these atoms have left their sites in the clean stack, by up to 3.3 Å: in charge +5, N261, Zn42, Zn51, O114, Hf161 and O257; in charge +4, N261, Zn42, O114 and Hf161; in charge +3 and +2, N261, Zn42, Zn51, Zn60, O114, Hf161 and O257; in charge +1, Zn51 and O114. The energies and levels of such a charge include that rearrangement. In HSE06's charge +5, +4, +3 and +2 the stack has rebonded well beyond the defect, and an atom over 5 Å away has moved by over 1 Å. Its energy and levels include that rearrangement. In HSE06's charge +5, +4, +3, +2 and +1 the atoms that have moved or rebonded reach nearly or right across the cell, so that form may need its own periodic images. A cell of twice the area gave no check of it.", "HSE06": -3.28, "HISS": -5.09}, {"member": "0.6 Å into the amorphous InGa₃Zn₂O₈ from interface 1, amorphous InGa₃Zn₂O₈ under amorphous HfO₂ (at O257, which was bonded to one Ga, one Hf and one Zn)", "note": "In HSE06 these atoms have left their sites in the clean stack, by up to 2.5 Å: in charge +5, Zn42, O88, O139 and O210; in charge +4 and +3, O88, O117 and O139; in charge +2 and +1, O88 and O117. The energies and levels of such a charge include that rearrangement. In charge +5 the atoms ended in different forms in HSE06 and r²SCAN, so part of their difference is one of structure. In HSE06's charge +5, +4, +3, +2 and +1 the stack has rebonded well beyond the defect, and an atom over 5 Å away has moved by over 1 Å. Its energy and levels include that rearrangement. In HSE06's charge +5, +4, +3, +2 and +1 the atoms that have moved or rebonded reach nearly or right across the cell, so that form may need its own periodic images. In HSE06 the far atoms' potential fits the model of charge +5 poorly, so its correction is less sure.", "HISS": -4.67, "r²SCAN": -0.21}, {"member": "0.1 Å into the amorphous InGa₃Zn₂O₈ from interface 1, amorphous InGa₃Zn₂O₈ under amorphous HfO₂ (at O113, which was bonded to two Hf and one In)", "note": "In HSE06 these atoms have left their sites in the clean stack, by up to 2.8 Å: in charge +5, +4 and +1, N261, Ga15, Zn42, O91 and Hf144; in charge +3, N261, Ga15, Zn42 and Hf144; in charge +2, Ga15, Zn42 and Hf144; in charge −1, Zn51. The energies and levels of such a charge include that rearrangement. In charge +1, 0 and −1 the atoms ended in different forms in HSE06 and r²SCAN, so part of their difference is one of structure. In HSE06's charge +5, +4, +3, +2 and +1 the stack has rebonded well beyond the defect, and an atom over 5 Å away has moved by over 1 Å. Its energy and levels include that rearrangement. In HSE06's charge +5, +4, +3, +2 and +1 the atoms that have moved or rebonded reach nearly or right across the cell, so that form may need its own periodic images. "}, {"member": "1.1 Å into the amorphous HfO₂ from interface 1, amorphous InGa₃Zn₂O₈ under amorphous HfO₂ (at O210, which was bonded to three Hf)", "note": "In HSE06 these atoms have left their sites in the clean stack, by up to 2.4 Å: in charge +5 and +4, N261, Zn41 and O221; in charge +3, N261 and O221; in charge +2, O229; in charge +1, N261. The energies and levels of such a charge include that rearrangement. In HSE06's charge +5, +4, +3, +2 and +1 the stack has rebonded well beyond the defect, and an atom over 5 Å away has moved by over 1 Å. Its energy and levels include that rearrangement. In HSE06's charge +5, +4, +3, +2 and +1 the atoms that have moved or rebonded reach nearly or right across the cell, so that form may need its own periodic images. ", "HSE06": -1.98, "HISS": -3.45, "r²SCAN": 0.98}, {"member": "1.9 Å into the amorphous HfO₂ from interface 1, amorphous InGa₃Zn₂O₈ under amorphous HfO₂ (at O193, which was bonded to three Hf and one Zn)", "note": "In HSE06 these atoms have left their sites in the clean stack, by up to 2.0 Å: in charge +5, +4 and +3, N261, O97 and Hf178. The energies and levels of such a charge include that rearrangement. In HSE06's charge +5, +4, +3, +2 and +1 the stack has rebonded well beyond the defect, and an atom over 5 Å away has moved by over 1 Å. Its energy and levels include that rearrangement. In HSE06's charge +5, +4 and +3 the atoms that have moved or rebonded reach nearly or right across the cell, so that form may need its own periodic images. ", "HSE06": -3.37, "HISS": -4.79}, {"member": "5.5 Å into the amorphous HfO₂ from interface 1, amorphous InGa₃Zn₂O₈ under amorphous HfO₂ (at O221, which was bonded to four Hf)", "note": "In HSE06 these atoms have left their sites in the clean stack, by up to 2.6 Å: in charge +5, +4, +2 and +1, N261 and O131; in charge +3, N261. The energies and levels of such a charge include that rearrangement. In charge 0 the atoms ended in different forms in HSE06 and r²SCAN, so part of their difference is one of structure. A cell of twice the area moves HSE06's energy of charge +5 by -0.26 eV and +4 by -0.23 eV, so the values aren't converged to better than that. In a cell of twice the area, charge +4 relaxed to other bonds, which is part of its change there.", "HSE06": -2.43, "HISS": -3.89, "r²SCAN": 0.33}]}, {"quantity": "the formation energy of charge +1, in eV, with atoms exchanged with their elements and the Fermi level at the valence edge of amorphous InGa₃Zn₂O₈", "methods_and_checks": ["Plane-wave PAW DFT, with waves that fade out about a cutoff of 510 eV and end at 561, the one k-point (¼, ¼, ¼) and 0.01 eV of Gaussian smearing. The meta-GGA r²SCAN and the screened hybrid HSE06 each relaxed all the atoms, at a fixed lattice. Each cell is a periodic stack of 200 to 350 atoms or so, and a charge's images are corrected for in a model of layered dielectrics. Each charge has the lowest form that a search found near that site with the charge kept at the defect. Where a level lies outside the stack's gap, one of its charges is only metastable, and may lie several eV over a form that gives its carrier to the bands. A layer's band edges are calculated apart, in the same functional on a k-mesh, and lined up by the potential at its inner atoms. They are the bulk material's, and lack a thin layer's confinement, though a monolayer's are those of the lone sheet. A crystal's have r²SCAN's shift from spin–orbit coupling, which nothing else has, and a glass's lie in the tails of its bands. Against 10 measured levels of dangling bonds at Si and SiC under SiO₂, HSE06 was 0.58 eV off on average (28% of the gap). That failed our check, as it did no better between like cases than predicting no change. On Si its +1/0 levels were on average 0.31 eV too low (28%), and its 0/−1 levels 0.13 eV too high (12%). On SiC those of a C adatom over a second-layer C, which may not be the measured centre, were 2.01 eV too high (62%). Against 46 measured levels of main-group defects in bulk crystals, placed in the middle of such stacks' channels, HSE06 gave a value for 43, and was 0.13 eV off on average (7% of the gap). That missed our marks, but beat predicting no change between like cases. Against 24 measured levels of transition metals placed likewise, HSE06 was 0.18 eV off on average (13% of the gap). That passed our check. Against 9 measured levels in insulators, which are less surely assigned, HSE06 gave a value for 7, and was 0.54 eV off on average (8% of the insulator's calculated gap), mostly too low. That missed our marks, but beat predicting no change between like cases. Against 36 measured valence offsets at insulators, HSE06 was 0.73 eV off on average (36% of their size), mostly too low. That missed our marks, but beat predicting no change between like cases. HSE06's isotropic hyperfine couplings were a median of 22% from 9 measured ones. That missed our marks, but beat predicting no change between like cases."], "members": [{"member": "6.4 Å into the amorphous InGa₃Zn₂O₈ from interface 1, amorphous InGa₃Zn₂O₈ under amorphous HfO₂ (at O65, which was bonded to two Ga and one In)", "note": "In HSE06 these atoms have left their sites in the clean stack, by up to 2.4 Å: in charge +5, O218 and O250; in charge +4, Zn42, O218 and O250; in charge +3, Zn42 and O250. The energies and levels of such a charge include that rearrangement. In HSE06's charge +5, +4 and +3 the stack has rebonded well beyond the defect, and an atom over 5 Å away has moved by over 1 Å. Its energy and levels include that rearrangement. In HSE06's charge +4 and +3 the atoms that have moved or rebonded reach nearly or right across the cell, so that form may need its own periodic images. ", "HSE06": 2.88, "HISS": 2.58, "r²SCAN": 3.84}, {"member": "2.3 Å into the amorphous InGa₃Zn₂O₈ from interface 1, amorphous InGa₃Zn₂O₈ under amorphous HfO₂ (at O227, which was bonded to two Ga and one In)", "note": "In HSE06 these atoms have left their sites in the clean stack, by up to 2.4 Å: in charge +5, +4 and +3, N261 and Zn42; in charge +2, Zn42; in charge +1, 0 and −1, Zn51. The energies and levels of such a charge include that rearrangement. In HSE06's charge +5, +4, +3 and +2 the stack has rebonded well beyond the defect, and an atom over 5 Å away has moved by over 1 Å. Its energy and levels include that rearrangement. A cell of twice the area moves HSE06's energy of charge +2 by +0.16 eV, so the values aren't converged to better than that. In a cell of twice the area, charge −1 relaxed to other bonds, which is part of its change there. In HSE06's charge +5, +4 and +3 the atoms that have moved or rebonded reach nearly or right across the cell, so that form may need its own periodic images. ", "HSE06": 2.01, "HISS": 1.49, "r²SCAN": 3.11}, {"member": "1.5 Å into the amorphous InGa₃Zn₂O₈ from interface 1, amorphous InGa₃Zn₂O₈ under amorphous HfO₂ (at O213, which was bonded to two Ga and one Hf)", "note": "In r²SCAN charge +3 lies 0.17 eV lower, by its relaxation alone, once the defect has moved to a site nearby, which isn't counted here. In HSE06 these atoms have left their sites in the clean stack, by up to 3.3 Å: in charge +5, N261, Zn42, Zn51, O114, Hf161 and O257; in charge +4, N261, Zn42, O114 and Hf161; in charge +3 and +2, N261, Zn42, Zn51, Zn60, O114, Hf161 and O257; in charge +1, Zn51 and O114. The energies and levels of such a charge include that rearrangement. In HSE06's charge +5, +4, +3 and +2 the stack has rebonded well beyond the defect, and an atom over 5 Å away has moved by over 1 Å. Its energy and levels include that rearrangement. In HSE06's charge +5, +4, +3, +2 and +1 the atoms that have moved or rebonded reach nearly or right across the cell, so that form may need its own periodic images. A cell of twice the area gave no check of it.", "HSE06": 1.44, "HISS": 1.08, "r²SCAN": 2.46}, {"member": "0.6 Å into the amorphous InGa₃Zn₂O₈ from interface 1, amorphous InGa₃Zn₂O₈ under amorphous HfO₂ (at O257, which was bonded to one Ga, one Hf and one Zn)", "note": "In HSE06 these atoms have left their sites in the clean stack, by up to 2.5 Å: in charge +5, Zn42, O88, O139 and O210; in charge +4 and +3, O88, O117 and O139; in charge +2 and +1, O88 and O117. The energies and levels of such a charge include that rearrangement. In charge +5 the atoms ended in different forms in HSE06 and r²SCAN, so part of their difference is one of structure. In HSE06's charge +5, +4, +3, +2 and +1 the stack has rebonded well beyond the defect, and an atom over 5 Å away has moved by over 1 Å. Its energy and levels include that rearrangement. In HSE06's charge +5, +4, +3, +2 and +1 the atoms that have moved or rebonded reach nearly or right across the cell, so that form may need its own periodic images. In HSE06 the far atoms' potential fits the model of charge +5 poorly, so its correction is less sure.", "HSE06": 1.66, "HISS": 1.27, "r²SCAN": 2.7}, {"member": "0.1 Å into the amorphous InGa₃Zn₂O₈ from interface 1, amorphous InGa₃Zn₂O₈ under amorphous HfO₂ (at O113, which was bonded to two Hf and one In)", "note": "In HSE06 these atoms have left their sites in the clean stack, by up to 2.8 Å: in charge +5, +4 and +1, N261, Ga15, Zn42, O91 and Hf144; in charge +3, N261, Ga15, Zn42 and Hf144; in charge +2, Ga15, Zn42 and Hf144; in charge −1, Zn51. The energies and levels of such a charge include that rearrangement. In charge +1, 0 and −1 the atoms ended in different forms in HSE06 and r²SCAN, so part of their difference is one of structure. In HSE06's charge +5, +4, +3, +2 and +1 the stack has rebonded well beyond the defect, and an atom over 5 Å away has moved by over 1 Å. Its energy and levels include that rearrangement. In HSE06's charge +5, +4, +3, +2 and +1 the atoms that have moved or rebonded reach nearly or right across the cell, so that form may need its own periodic images. "}, {"member": "1.1 Å into the amorphous HfO₂ from interface 1, amorphous InGa₃Zn₂O₈ under amorphous HfO₂ (at O210, which was bonded to three Hf)", "note": "In HSE06 these atoms have left their sites in the clean stack, by up to 2.4 Å: in charge +5 and +4, N261, Zn41 and O221; in charge +3, N261 and O221; in charge +2, O229; in charge +1, N261. The energies and levels of such a charge include that rearrangement. In HSE06's charge +5, +4, +3, +2 and +1 the stack has rebonded well beyond the defect, and an atom over 5 Å away has moved by over 1 Å. Its energy and levels include that rearrangement. In HSE06's charge +5, +4, +3, +2 and +1 the atoms that have moved or rebonded reach nearly or right across the cell, so that form may need its own periodic images. ", "HSE06": 2.96, "HISS": 2.64, "r²SCAN": 3.94}, {"member": "1.9 Å into the amorphous HfO₂ from interface 1, amorphous InGa₃Zn₂O₈ under amorphous HfO₂ (at O193, which was bonded to three Hf and one Zn)", "note": "In HSE06 these atoms have left their sites in the clean stack, by up to 2.0 Å: in charge +5, +4 and +3, N261, O97 and Hf178. The energies and levels of such a charge include that rearrangement. In HSE06's charge +5, +4, +3, +2 and +1 the stack has rebonded well beyond the defect, and an atom over 5 Å away has moved by over 1 Å. Its energy and levels include that rearrangement. In HSE06's charge +5, +4 and +3 the atoms that have moved or rebonded reach nearly or right across the cell, so that form may need its own periodic images. ", "HSE06": 2.16, "HISS": 1.76, "r²SCAN": 3.23}, {"member": "5.5 Å into the amorphous HfO₂ from interface 1, amorphous InGa₃Zn₂O₈ under amorphous HfO₂ (at O221, which was bonded to four Hf)", "note": "In HSE06 these atoms have left their sites in the clean stack, by up to 2.6 Å: in charge +5, +4, +2 and +1, N261 and O131; in charge +3, N261. The energies and levels of such a charge include that rearrangement. In charge 0 the atoms ended in different forms in HSE06 and r²SCAN, so part of their difference is one of structure. A cell of twice the area moves HSE06's energy of charge +5 by -0.26 eV and +4 by -0.23 eV, so the values aren't converged to better than that. In a cell of twice the area, charge +4 relaxed to other bonds, which is part of its change there.", "HSE06": 2.71, "HISS": 2.43, "r²SCAN": 3.67}]}, {"quantity": "the formation energy of charge 0, in eV, with atoms exchanged with their elements", "methods_and_checks": ["Plane-wave PAW DFT, with waves that fade out about a cutoff of 510 eV and end at 561, the one k-point (¼, ¼, ¼) and 0.01 eV of Gaussian smearing. The meta-GGA r²SCAN and the screened hybrid HSE06 each relaxed all the atoms, at a fixed lattice. Each cell is a periodic stack of 200 to 350 atoms or so, and a charge's images are corrected for in a model of layered dielectrics. Each charge has the lowest form that a search found near that site with the charge kept at the defect. Where a level lies outside the stack's gap, one of its charges is only metastable, and may lie several eV over a form that gives its carrier to the bands. A layer's band edges are calculated apart, in the same functional on a k-mesh, and lined up by the potential at its inner atoms. They are the bulk material's, and lack a thin layer's confinement, though a monolayer's are those of the lone sheet. A crystal's have r²SCAN's shift from spin–orbit coupling, which nothing else has, and a glass's lie in the tails of its bands. Against 10 measured levels of dangling bonds at Si and SiC under SiO₂, HSE06 was 0.58 eV off on average (28% of the gap). That failed our check, as it did no better between like cases than predicting no change. On Si its +1/0 levels were on average 0.31 eV too low (28%), and its 0/−1 levels 0.13 eV too high (12%). On SiC those of a C adatom over a second-layer C, which may not be the measured centre, were 2.01 eV too high (62%). Against 46 measured levels of main-group defects in bulk crystals, placed in the middle of such stacks' channels, HSE06 gave a value for 43, and was 0.13 eV off on average (7% of the gap). That missed our marks, but beat predicting no change between like cases. Against 24 measured levels of transition metals placed likewise, HSE06 was 0.18 eV off on average (13% of the gap). That passed our check. Against 9 measured levels in insulators, which are less surely assigned, HSE06 gave a value for 7, and was 0.54 eV off on average (8% of the insulator's calculated gap), mostly too low. That missed our marks, but beat predicting no change between like cases. Against 36 measured valence offsets at insulators, HSE06 was 0.73 eV off on average (36% of their size), mostly too low. That missed our marks, but beat predicting no change between like cases. HSE06's isotropic hyperfine couplings were a median of 22% from 9 measured ones. That missed our marks, but beat predicting no change between like cases."], "members": [{"member": "6.4 Å into the amorphous InGa₃Zn₂O₈ from interface 1, amorphous InGa₃Zn₂O₈ under amorphous HfO₂ (at O65, which was bonded to two Ga and one In)", "note": "In HSE06 these atoms have left their sites in the clean stack, by up to 2.4 Å: in charge +5, O218 and O250; in charge +4, Zn42, O218 and O250; in charge +3, Zn42 and O250. The energies and levels of such a charge include that rearrangement. In HSE06's charge +5, +4 and +3 the stack has rebonded well beyond the defect, and an atom over 5 Å away has moved by over 1 Å. Its energy and levels include that rearrangement. In HSE06's charge +4 and +3 the atoms that have moved or rebonded reach nearly or right across the cell, so that form may need its own periodic images. ", "HSE06": 4.44, "HISS": 4.53, "r²SCAN": 4.34}, {"member": "2.3 Å into the amorphous InGa₃Zn₂O₈ from interface 1, amorphous InGa₃Zn₂O₈ under amorphous HfO₂ (at O227, which was bonded to two Ga and one In)", "note": "In HSE06 these atoms have left their sites in the clean stack, by up to 2.4 Å: in charge +5, +4 and +3, N261 and Zn42; in charge +2, Zn42; in charge +1, 0 and −1, Zn51. The energies and levels of such a charge include that rearrangement. In HSE06's charge +5, +4, +3 and +2 the stack has rebonded well beyond the defect, and an atom over 5 Å away has moved by over 1 Å. Its energy and levels include that rearrangement. A cell of twice the area moves HSE06's energy of charge +2 by +0.16 eV, so the values aren't converged to better than that. In a cell of twice the area, charge −1 relaxed to other bonds, which is part of its change there. In HSE06's charge +5, +4 and +3 the atoms that have moved or rebonded reach nearly or right across the cell, so that form may need its own periodic images. ", "HSE06": 4.28, "HISS": 4.13, "r²SCAN": 4.29}, {"member": "1.5 Å into the amorphous InGa₃Zn₂O₈ from interface 1, amorphous InGa₃Zn₂O₈ under amorphous HfO₂ (at O213, which was bonded to two Ga and one Hf)", "note": "In r²SCAN charge +3 lies 0.17 eV lower, by its relaxation alone, once the defect has moved to a site nearby, which isn't counted here. In HSE06 these atoms have left their sites in the clean stack, by up to 3.3 Å: in charge +5, N261, Zn42, Zn51, O114, Hf161 and O257; in charge +4, N261, Zn42, O114 and Hf161; in charge +3 and +2, N261, Zn42, Zn51, Zn60, O114, Hf161 and O257; in charge +1, Zn51 and O114. The energies and levels of such a charge include that rearrangement. In HSE06's charge +5, +4, +3 and +2 the stack has rebonded well beyond the defect, and an atom over 5 Å away has moved by over 1 Å. Its energy and levels include that rearrangement. In HSE06's charge +5, +4, +3, +2 and +1 the atoms that have moved or rebonded reach nearly or right across the cell, so that form may need its own periodic images. A cell of twice the area gave no check of it.", "HSE06": 4.84, "HISS": 4.9, "r²SCAN": 4.77}, {"member": "0.6 Å into the amorphous InGa₃Zn₂O₈ from interface 1, amorphous InGa₃Zn₂O₈ under amorphous HfO₂ (at O257, which was bonded to one Ga, one Hf and one Zn)", "note": "In HSE06 these atoms have left their sites in the clean stack, by up to 2.5 Å: in charge +5, Zn42, O88, O139 and O210; in charge +4 and +3, O88, O117 and O139; in charge +2 and +1, O88 and O117. The energies and levels of such a charge include that rearrangement. In charge +5 the atoms ended in different forms in HSE06 and r²SCAN, so part of their difference is one of structure. In HSE06's charge +5, +4, +3, +2 and +1 the stack has rebonded well beyond the defect, and an atom over 5 Å away has moved by over 1 Å. Its energy and levels include that rearrangement. In HSE06's charge +5, +4, +3, +2 and +1 the atoms that have moved or rebonded reach nearly or right across the cell, so that form may need its own periodic images. In HSE06 the far atoms' potential fits the model of charge +5 poorly, so its correction is less sure.", "HSE06": 4.67, "HISS": 4.65, "r²SCAN": 4.61}, {"member": "0.1 Å into the amorphous InGa₃Zn₂O₈ from interface 1, amorphous InGa₃Zn₂O₈ under amorphous HfO₂ (at O113, which was bonded to two Hf and one In)", "note": "In HSE06 these atoms have left their sites in the clean stack, by up to 2.8 Å: in charge +5, +4 and +1, N261, Ga15, Zn42, O91 and Hf144; in charge +3, N261, Ga15, Zn42 and Hf144; in charge +2, Ga15, Zn42 and Hf144; in charge −1, Zn51. The energies and levels of such a charge include that rearrangement. In charge +1, 0 and −1 the atoms ended in different forms in HSE06 and r²SCAN, so part of their difference is one of structure. In HSE06's charge +5, +4, +3, +2 and +1 the stack has rebonded well beyond the defect, and an atom over 5 Å away has moved by over 1 Å. Its energy and levels include that rearrangement. In HSE06's charge +5, +4, +3, +2 and +1 the atoms that have moved or rebonded reach nearly or right across the cell, so that form may need its own periodic images. ", "HSE06": 5.04, "HISS": 5.03, "r²SCAN": 5.1}, {"member": "1.1 Å into the amorphous HfO₂ from interface 1, amorphous InGa₃Zn₂O₈ under amorphous HfO₂ (at O210, which was bonded to three Hf)", "note": "In HSE06 these atoms have left their sites in the clean stack, by up to 2.4 Å: in charge +5 and +4, N261, Zn41 and O221; in charge +3, N261 and O221; in charge +2, O229; in charge +1, N261. The energies and levels of such a charge include that rearrangement. In HSE06's charge +5, +4, +3, +2 and +1 the stack has rebonded well beyond the defect, and an atom over 5 Å away has moved by over 1 Å. Its energy and levels include that rearrangement. In HSE06's charge +5, +4, +3, +2 and +1 the atoms that have moved or rebonded reach nearly or right across the cell, so that form may need its own periodic images. ", "HSE06": 5.38, "HISS": 5.47, "r²SCAN": 5.3}, {"member": "1.9 Å into the amorphous HfO₂ from interface 1, amorphous InGa₃Zn₂O₈ under amorphous HfO₂ (at O193, which was bonded to three Hf and one Zn)", "note": "In HSE06 these atoms have left their sites in the clean stack, by up to 2.0 Å: in charge +5, +4 and +3, N261, O97 and Hf178. The energies and levels of such a charge include that rearrangement. In HSE06's charge +5, +4, +3, +2 and +1 the stack has rebonded well beyond the defect, and an atom over 5 Å away has moved by over 1 Å. Its energy and levels include that rearrangement. In HSE06's charge +5, +4 and +3 the atoms that have moved or rebonded reach nearly or right across the cell, so that form may need its own periodic images. ", "HSE06": 5.37, "HISS": 5.58, "r²SCAN": 5.23}, {"member": "5.5 Å into the amorphous HfO₂ from interface 1, amorphous InGa₃Zn₂O₈ under amorphous HfO₂ (at O221, which was bonded to four Hf)", "note": "In HSE06 these atoms have left their sites in the clean stack, by up to 2.6 Å: in charge +5, +4, +2 and +1, N261 and O131; in charge +3, N261. The energies and levels of such a charge include that rearrangement. In charge 0 the atoms ended in different forms in HSE06 and r²SCAN, so part of their difference is one of structure. A cell of twice the area moves HSE06's energy of charge +5 by -0.26 eV and +4 by -0.23 eV, so the values aren't converged to better than that. In a cell of twice the area, charge +4 relaxed to other bonds, which is part of its change there.", "HSE06": 5.21, "HISS": 5.34, "r²SCAN": 5.12}], "agreement": {"margin": 0.05, "all methods": {"on_each_member's_sign": {"agree": 8, "disagree": 0}, "on_each_pair's_order": {"agree": 25, "disagree": 1, "too_close_to_tell": 2}}, "HISS against HSE06": {"on_each_member's_sign": {"agree": 8, "disagree": 0}, "on_each_pair's_order": {"agree": 27, "disagree": 0, "too_close_to_tell": 1}, "mean_difference": 0.05, "mean_absolute_difference_as_percent_of_the_mean_size": 1.9, "mean_absolute_difference_in_changes_between_members_as_percent_of_their_mean_size": 25.4}, "r²SCAN against HSE06": {"on_each_member's_sign": {"agree": 8, "disagree": 0}, "on_each_pair's_order": {"agree": 25, "disagree": 0, "too_close_to_tell": 3}, "mean_difference": -0.0588, "mean_absolute_difference_as_percent_of_the_mean_size": 1.6, "mean_absolute_difference_in_changes_between_members_as_percent_of_their_mean_size": 14.5}}}, {"quantity": "the formation energy of charge −1, in eV, with atoms exchanged with their elements and the Fermi level at the valence edge of amorphous InGa₃Zn₂O₈", "methods_and_checks": ["Plane-wave PAW DFT, with waves that fade out about a cutoff of 510 eV and end at 561, the one k-point (¼, ¼, ¼) and 0.01 eV of Gaussian smearing. The meta-GGA r²SCAN and the screened hybrid HSE06 each relaxed all the atoms, at a fixed lattice. Each cell is a periodic stack of 200 to 350 atoms or so, and a charge's images are corrected for in a model of layered dielectrics. Each charge has the lowest form that a search found near that site with the charge kept at the defect. Where a level lies outside the stack's gap, one of its charges is only metastable, and may lie several eV over a form that gives its carrier to the bands. A layer's band edges are calculated apart, in the same functional on a k-mesh, and lined up by the potential at its inner atoms. They are the bulk material's, and lack a thin layer's confinement, though a monolayer's are those of the lone sheet. A crystal's have r²SCAN's shift from spin–orbit coupling, which nothing else has, and a glass's lie in the tails of its bands. Against 10 measured levels of dangling bonds at Si and SiC under SiO₂, HSE06 was 0.58 eV off on average (28% of the gap). That failed our check, as it did no better between like cases than predicting no change. On Si its +1/0 levels were on average 0.31 eV too low (28%), and its 0/−1 levels 0.13 eV too high (12%). On SiC those of a C adatom over a second-layer C, which may not be the measured centre, were 2.01 eV too high (62%). Against 46 measured levels of main-group defects in bulk crystals, placed in the middle of such stacks' channels, HSE06 gave a value for 43, and was 0.13 eV off on average (7% of the gap). That missed our marks, but beat predicting no change between like cases. Against 24 measured levels of transition metals placed likewise, HSE06 was 0.18 eV off on average (13% of the gap). That passed our check. Against 9 measured levels in insulators, which are less surely assigned, HSE06 gave a value for 7, and was 0.54 eV off on average (8% of the insulator's calculated gap), mostly too low. That missed our marks, but beat predicting no change between like cases. Against 36 measured valence offsets at insulators, HSE06 was 0.73 eV off on average (36% of their size), mostly too low. That missed our marks, but beat predicting no change between like cases. HSE06's isotropic hyperfine couplings were a median of 22% from 9 measured ones. That missed our marks, but beat predicting no change between like cases."], "members": [{"member": "6.4 Å into the amorphous InGa₃Zn₂O₈ from interface 1, amorphous InGa₃Zn₂O₈ under amorphous HfO₂ (at O65, which was bonded to two Ga and one In)", "note": "In HSE06 these atoms have left their sites in the clean stack, by up to 2.4 Å: in charge +5, O218 and O250; in charge +4, Zn42, O218 and O250; in charge +3, Zn42 and O250. The energies and levels of such a charge include that rearrangement. In HSE06's charge +5, +4 and +3 the stack has rebonded well beyond the defect, and an atom over 5 Å away has moved by over 1 Å. Its energy and levels include that rearrangement. In HSE06's charge +4 and +3 the atoms that have moved or rebonded reach nearly or right across the cell, so that form may need its own periodic images. ", "HSE06": 6.19, "HISS": 6.85, "r²SCAN": 5.32}, {"member": "2.3 Å into the amorphous InGa₃Zn₂O₈ from interface 1, amorphous InGa₃Zn₂O₈ under amorphous HfO₂ (at O227, which was bonded to two Ga and one In)", "note": "In HSE06 these atoms have left their sites in the clean stack, by up to 2.4 Å: in charge +5, +4 and +3, N261 and Zn42; in charge +2, Zn42; in charge +1, 0 and −1, Zn51. The energies and levels of such a charge include that rearrangement. In HSE06's charge +5, +4, +3 and +2 the stack has rebonded well beyond the defect, and an atom over 5 Å away has moved by over 1 Å. Its energy and levels include that rearrangement. A cell of twice the area moves HSE06's energy of charge +2 by +0.16 eV, so the values aren't converged to better than that. In a cell of twice the area, charge −1 relaxed to other bonds, which is part of its change there. In HSE06's charge +5, +4 and +3 the atoms that have moved or rebonded reach nearly or right across the cell, so that form may need its own periodic images. ", "HSE06": 6.81, "HISS": 7.62, "r²SCAN": 5.85}, {"member": "1.5 Å into the amorphous InGa₃Zn₂O₈ from interface 1, amorphous InGa₃Zn₂O₈ under amorphous HfO₂ (at O213, which was bonded to two Ga and one Hf)", "note": "In r²SCAN charge +3 lies 0.17 eV lower, by its relaxation alone, once the defect has moved to a site nearby, which isn't counted here. In HSE06 these atoms have left their sites in the clean stack, by up to 3.3 Å: in charge +5, N261, Zn42, Zn51, O114, Hf161 and O257; in charge +4, N261, Zn42, O114 and Hf161; in charge +3 and +2, N261, Zn42, Zn51, Zn60, O114, Hf161 and O257; in charge +1, Zn51 and O114. The energies and levels of such a charge include that rearrangement. In HSE06's charge +5, +4, +3 and +2 the stack has rebonded well beyond the defect, and an atom over 5 Å away has moved by over 1 Å. Its energy and levels include that rearrangement. In HSE06's charge +5, +4, +3, +2 and +1 the atoms that have moved or rebonded reach nearly or right across the cell, so that form may need its own periodic images. A cell of twice the area gave no check of it.", "HSE06": 6.85, "HISS": 7.63, "r²SCAN": 5.95}, {"member": "0.6 Å into the amorphous InGa₃Zn₂O₈ from interface 1, amorphous InGa₃Zn₂O₈ under amorphous HfO₂ (at O257, which was bonded to one Ga, one Hf and one Zn)", "note": "In HSE06 these atoms have left their sites in the clean stack, by up to 2.5 Å: in charge +5, Zn42, O88, O139 and O210; in charge +4 and +3, O88, O117 and O139; in charge +2 and +1, O88 and O117. The energies and levels of such a charge include that rearrangement. In charge +5 the atoms ended in different forms in HSE06 and r²SCAN, so part of their difference is one of structure. In HSE06's charge +5, +4, +3, +2 and +1 the stack has rebonded well beyond the defect, and an atom over 5 Å away has moved by over 1 Å. Its energy and levels include that rearrangement. In HSE06's charge +5, +4, +3, +2 and +1 the atoms that have moved or rebonded reach nearly or right across the cell, so that form may need its own periodic images. In HSE06 the far atoms' potential fits the model of charge +5 poorly, so its correction is less sure.", "HSE06": 7.08, "HISS": 7.75, "r²SCAN": 6.23}, {"member": "0.1 Å into the amorphous InGa₃Zn₂O₈ from interface 1, amorphous InGa₃Zn₂O₈ under amorphous HfO₂ (at O113, which was bonded to two Hf and one In)", "note": "In HSE06 these atoms have left their sites in the clean stack, by up to 2.8 Å: in charge +5, +4 and +1, N261, Ga15, Zn42, O91 and Hf144; in charge +3, N261, Ga15, Zn42 and Hf144; in charge +2, Ga15, Zn42 and Hf144; in charge −1, Zn51. The energies and levels of such a charge include that rearrangement. In charge +1, 0 and −1 the atoms ended in different forms in HSE06 and r²SCAN, so part of their difference is one of structure. In HSE06's charge +5, +4, +3, +2 and +1 the stack has rebonded well beyond the defect, and an atom over 5 Å away has moved by over 1 Å. Its energy and levels include that rearrangement. In HSE06's charge +5, +4, +3, +2 and +1 the atoms that have moved or rebonded reach nearly or right across the cell, so that form may need its own periodic images. ", "HSE06": 7.22, "HISS": 7.8, "r²SCAN": 6.42}, {"member": "1.1 Å into the amorphous HfO₂ from interface 1, amorphous InGa₃Zn₂O₈ under amorphous HfO₂ (at O210, which was bonded to three Hf)", "note": "In HSE06 these atoms have left their sites in the clean stack, by up to 2.4 Å: in charge +5 and +4, N261, Zn41 and O221; in charge +3, N261 and O221; in charge +2, O229; in charge +1, N261. The energies and levels of such a charge include that rearrangement. In HSE06's charge +5, +4, +3, +2 and +1 the stack has rebonded well beyond the defect, and an atom over 5 Å away has moved by over 1 Å. Its energy and levels include that rearrangement. In HSE06's charge +5, +4, +3, +2 and +1 the atoms that have moved or rebonded reach nearly or right across the cell, so that form may need its own periodic images. ", "HSE06": 7.49, "HISS": 8.26, "r²SCAN": 6.58}, {"member": "1.9 Å into the amorphous HfO₂ from interface 1, amorphous InGa₃Zn₂O₈ under amorphous HfO₂ (at O193, which was bonded to three Hf and one Zn)", "note": "In HSE06 these atoms have left their sites in the clean stack, by up to 2.0 Å: in charge +5, +4 and +3, N261, O97 and Hf178. The energies and levels of such a charge include that rearrangement. In HSE06's charge +5, +4, +3, +2 and +1 the stack has rebonded well beyond the defect, and an atom over 5 Å away has moved by over 1 Å. Its energy and levels include that rearrangement. In HSE06's charge +5, +4 and +3 the atoms that have moved or rebonded reach nearly or right across the cell, so that form may need its own periodic images. ", "HSE06": 7.49, "HISS": 8.3, "r²SCAN": 6.59}, {"member": "5.5 Å into the amorphous HfO₂ from interface 1, amorphous InGa₃Zn₂O₈ under amorphous HfO₂ (at O221, which was bonded to four Hf)", "note": "In HSE06 these atoms have left their sites in the clean stack, by up to 2.6 Å: in charge +5, +4, +2 and +1, N261 and O131; in charge +3, N261. The energies and levels of such a charge include that rearrangement. In charge 0 the atoms ended in different forms in HSE06 and r²SCAN, so part of their difference is one of structure. A cell of twice the area moves HSE06's energy of charge +5 by -0.26 eV and +4 by -0.23 eV, so the values aren't converged to better than that. In a cell of twice the area, charge +4 relaxed to other bonds, which is part of its change there.", "HSE06": 7.67, "HISS": 8.48, "r²SCAN": 6.79}], "agreement": {"margin": 0.05, "all methods": {"on_each_member's_sign": {"agree": 8, "disagree": 0}, "on_each_pair's_order": {"agree": 25, "disagree": 0, "too_close_to_tell": 3}}, "HISS against HSE06": {"on_each_member's_sign": {"agree": 8, "disagree": 0}, "on_each_pair's_order": {"agree": 25, "disagree": 0, "too_close_to_tell": 3}, "mean_difference": 0.736, "mean_absolute_difference_as_percent_of_the_mean_size": 10.4, "mean_absolute_difference_in_changes_between_members_as_percent_of_their_mean_size": 17.6}, "r²SCAN against HSE06": {"on_each_member's_sign": {"agree": 8, "disagree": 0}, "on_each_pair's_order": {"agree": 26, "disagree": 0, "too_close_to_tell": 2}, "mean_difference": -0.884, "mean_absolute_difference_as_percent_of_the_mean_size": 12.4, "mean_absolute_difference_in_changes_between_members_as_percent_of_their_mean_size": 9.7}}}, {"quantity": "the level +4/+1, in eV over the valence edge of amorphous InGa₃Zn₂O₈", "methods_and_checks": ["Plane-wave PAW DFT, with waves that fade out about a cutoff of 510 eV and end at 561, the one k-point (¼, ¼, ¼) and 0.01 eV of Gaussian smearing. The meta-GGA r²SCAN and the screened hybrid HSE06 each relaxed all the atoms, at a fixed lattice. Each cell is a periodic stack of 200 to 350 atoms or so, and a charge's images are corrected for in a model of layered dielectrics. Each charge has the lowest form that a search found near that site with the charge kept at the defect. Where a level lies outside the stack's gap, one of its charges is only metastable, and may lie several eV over a form that gives its carrier to the bands. A layer's band edges are calculated apart, in the same functional on a k-mesh, and lined up by the potential at its inner atoms. They are the bulk material's, and lack a thin layer's confinement, though a monolayer's are those of the lone sheet. A crystal's have r²SCAN's shift from spin–orbit coupling, which nothing else has, and a glass's lie in the tails of its bands. Against 10 measured levels of dangling bonds at Si and SiC under SiO₂, HSE06 was 0.58 eV off on average (28% of the gap). That failed our check, as it did no better between like cases than predicting no change. On Si its +1/0 levels were on average 0.31 eV too low (28%), and its 0/−1 levels 0.13 eV too high (12%). On SiC those of a C adatom over a second-layer C, which may not be the measured centre, were 2.01 eV too high (62%). Against 46 measured levels of main-group defects in bulk crystals, placed in the middle of such stacks' channels, HSE06 gave a value for 43, and was 0.13 eV off on average (7% of the gap). That missed our marks, but beat predicting no change between like cases. Against 24 measured levels of transition metals placed likewise, HSE06 was 0.18 eV off on average (13% of the gap). That passed our check. Against 9 measured levels in insulators, which are less surely assigned, HSE06 gave a value for 7, and was 0.54 eV off on average (8% of the insulator's calculated gap), mostly too low. That missed our marks, but beat predicting no change between like cases. Against 36 measured valence offsets at insulators, HSE06 was 0.73 eV off on average (36% of their size), mostly too low. That missed our marks, but beat predicting no change between like cases. HSE06's isotropic hyperfine couplings were a median of 22% from 9 measured ones. That missed our marks, but beat predicting no change between like cases."], "members": [{"member": "2.3 Å into the amorphous InGa₃Zn₂O₈ from interface 1, amorphous InGa₃Zn₂O₈ under amorphous HfO₂ (at O227, which was bonded to two Ga and one In)", "note": "In HSE06 these atoms have left their sites in the clean stack, by up to 2.4 Å: in charge +5, +4 and +3, N261 and Zn42; in charge +2, Zn42; in charge +1, 0 and −1, Zn51. The energies and levels of such a charge include that rearrangement. In HSE06's charge +5, +4, +3 and +2 the stack has rebonded well beyond the defect, and an atom over 5 Å away has moved by over 1 Å. Its energy and levels include that rearrangement. A cell of twice the area moves HSE06's energy of charge +2 by +0.16 eV, so the values aren't converged to better than that. In a cell of twice the area, charge −1 relaxed to other bonds, which is part of its change there. In HSE06's charge +5, +4 and +3 the atoms that have moved or rebonded reach nearly or right across the cell, so that form may need its own periodic images. ", "HSE06": 2.21, "TASK": 1.22}, {"member": "1.5 Å into the amorphous InGa₃Zn₂O₈ from interface 1, amorphous InGa₃Zn₂O₈ under amorphous HfO₂ (at O213, which was bonded to two Ga and one Hf)", "note": "In r²SCAN charge +3 lies 0.17 eV lower, by its relaxation alone, once the defect has moved to a site nearby, which isn't counted here. In HSE06 these atoms have left their sites in the clean stack, by up to 3.3 Å: in charge +5, N261, Zn42, Zn51, O114, Hf161 and O257; in charge +4, N261, Zn42, O114 and Hf161; in charge +3 and +2, N261, Zn42, Zn51, Zn60, O114, Hf161 and O257; in charge +1, Zn51 and O114. The energies and levels of such a charge include that rearrangement. In HSE06's charge +5, +4, +3 and +2 the stack has rebonded well beyond the defect, and an atom over 5 Å away has moved by over 1 Å. Its energy and levels include that rearrangement. In HSE06's charge +5, +4, +3, +2 and +1 the atoms that have moved or rebonded reach nearly or right across the cell, so that form may need its own periodic images. A cell of twice the area gave no check of it.", "HISS": 3.0, "TASK": 1.6, "r²SCAN": 1.39}]}, {"quantity": "the level +3/+2, in eV over the valence edge of amorphous InGa₃Zn₂O₈", "methods_and_checks": ["Plane-wave PAW DFT, with waves that fade out about a cutoff of 510 eV and end at 561, the one k-point (¼, ¼, ¼) and 0.01 eV of Gaussian smearing. The meta-GGA r²SCAN and the screened hybrid HSE06 each relaxed all the atoms, at a fixed lattice. Each cell is a periodic stack of 200 to 350 atoms or so, and a charge's images are corrected for in a model of layered dielectrics. Each charge has the lowest form that a search found near that site with the charge kept at the defect. Where a level lies outside the stack's gap, one of its charges is only metastable, and may lie several eV over a form that gives its carrier to the bands. A layer's band edges are calculated apart, in the same functional on a k-mesh, and lined up by the potential at its inner atoms. They are the bulk material's, and lack a thin layer's confinement, though a monolayer's are those of the lone sheet. A crystal's have r²SCAN's shift from spin–orbit coupling, which nothing else has, and a glass's lie in the tails of its bands. Against 10 measured levels of dangling bonds at Si and SiC under SiO₂, HSE06 was 0.58 eV off on average (28% of the gap). That failed our check, as it did no better between like cases than predicting no change. On Si its +1/0 levels were on average 0.31 eV too low (28%), and its 0/−1 levels 0.13 eV too high (12%). On SiC those of a C adatom over a second-layer C, which may not be the measured centre, were 2.01 eV too high (62%). Against 46 measured levels of main-group defects in bulk crystals, placed in the middle of such stacks' channels, HSE06 gave a value for 43, and was 0.13 eV off on average (7% of the gap). That missed our marks, but beat predicting no change between like cases. Against 24 measured levels of transition metals placed likewise, HSE06 was 0.18 eV off on average (13% of the gap). That passed our check. Against 9 measured levels in insulators, which are less surely assigned, HSE06 gave a value for 7, and was 0.54 eV off on average (8% of the insulator's calculated gap), mostly too low. That missed our marks, but beat predicting no change between like cases. Against 36 measured valence offsets at insulators, HSE06 was 0.73 eV off on average (36% of their size), mostly too low. That missed our marks, but beat predicting no change between like cases. HSE06's isotropic hyperfine couplings were a median of 22% from 9 measured ones. That missed our marks, but beat predicting no change between like cases."], "members": [{"member": "2.3 Å into the amorphous InGa₃Zn₂O₈ from interface 1, amorphous InGa₃Zn₂O₈ under amorphous HfO₂ (at O227, which was bonded to two Ga and one In)", "note": "In HSE06 these two charges are never the lowest together. In HSE06 these atoms have left their sites in the clean stack, by up to 2.4 Å: in charge +5, +4 and +3, N261 and Zn42; in charge +2, Zn42; in charge +1, 0 and −1, Zn51. The energies and levels of such a charge include that rearrangement. In HSE06's charge +5, +4, +3 and +2 the stack has rebonded well beyond the defect, and an atom over 5 Å away has moved by over 1 Å. Its energy and levels include that rearrangement. A cell of twice the area moves HSE06's energy of charge +2 by +0.16 eV, so the values aren't converged to better than that. In a cell of twice the area, charge −1 relaxed to other bonds, which is part of its change there. In HSE06's charge +5, +4 and +3 the atoms that have moved or rebonded reach nearly or right across the cell, so that form may need its own periodic images. ", "HSE06": 2.41, "HISS": 2.95, "TASK": 1.09, "r²SCAN": 1.33}, {"member": "1.5 Å into the amorphous InGa₃Zn₂O₈ from interface 1, amorphous InGa₃Zn₂O₈ under amorphous HfO₂ (at O213, which was bonded to two Ga and one Hf)", "note": "In HSE06 these two charges are never the lowest together. In r²SCAN charge +3 lies 0.17 eV lower, by its relaxation alone, once the defect has moved to a site nearby, which isn't counted here. In HSE06 these atoms have left their sites in the clean stack, by up to 3.3 Å: in charge +5, N261, Zn42, Zn51, O114, Hf161 and O257; in charge +4, N261, Zn42, O114 and Hf161; in charge +3 and +2, N261, Zn42, Zn51, Zn60, O114, Hf161 and O257; in charge +1, Zn51 and O114. The energies and levels of such a charge include that rearrangement. In HSE06's charge +5, +4, +3 and +2 the stack has rebonded well beyond the defect, and an atom over 5 Å away has moved by over 1 Å. Its energy and levels include that rearrangement. In HSE06's charge +5, +4, +3, +2 and +1 the atoms that have moved or rebonded reach nearly or right across the cell, so that form may need its own periodic images. A cell of twice the area gave no check of it.", "HSE06": 2.53, "HISS": 2.87, "TASK": 2.29, "r²SCAN": 1.65}, {"member": "0.6 Å into the amorphous InGa₃Zn₂O₈ from interface 1, amorphous InGa₃Zn₂O₈ under amorphous HfO₂ (at O257, which was bonded to one Ga, one Hf and one Zn)", "note": "In HSE06 these atoms have left their sites in the clean stack, by up to 2.5 Å: in charge +5, Zn42, O88, O139 and O210; in charge +4 and +3, O88, O117 and O139; in charge +2 and +1, O88 and O117. The energies and levels of such a charge include that rearrangement. In charge +5 the atoms ended in different forms in HSE06 and r²SCAN, so part of their difference is one of structure. In HSE06's charge +5, +4, +3, +2 and +1 the stack has rebonded well beyond the defect, and an atom over 5 Å away has moved by over 1 Å. Its energy and levels include that rearrangement. In HSE06's charge +5, +4, +3, +2 and +1 the atoms that have moved or rebonded reach nearly or right across the cell, so that form may need its own periodic images. In HSE06 the far atoms' potential fits the model of charge +5 poorly, so its correction is less sure.", "HSE06": 2.22, "HISS": 2.69, "TASK": 1.44, "r²SCAN": 1.14}, {"member": "0.1 Å into the amorphous InGa₃Zn₂O₈ from interface 1, amorphous InGa₃Zn₂O₈ under amorphous HfO₂ (at O113, which was bonded to two Hf and one In)", "note": "In HSE06 these atoms have left their sites in the clean stack, by up to 2.8 Å: in charge +5, +4 and +1, N261, Ga15, Zn42, O91 and Hf144; in charge +3, N261, Ga15, Zn42 and Hf144; in charge +2, Ga15, Zn42 and Hf144; in charge −1, Zn51. The energies and levels of such a charge include that rearrangement. In charge +1, 0 and −1 the atoms ended in different forms in HSE06 and r²SCAN, so part of their difference is one of structure. In HSE06's charge +5, +4, +3, +2 and +1 the stack has rebonded well beyond the defect, and an atom over 5 Å away has moved by over 1 Å. Its energy and levels include that rearrangement. In HSE06's charge +5, +4, +3, +2 and +1 the atoms that have moved or rebonded reach nearly or right across the cell, so that form may need its own periodic images. ", "HSE06": 2.88, "HISS": 3.44, "r²SCAN": 1.99}, {"member": "1.1 Å into the amorphous HfO₂ from interface 1, amorphous InGa₃Zn₂O₈ under amorphous HfO₂ (at O210, which was bonded to three Hf)", "note": "In HSE06 these two charges are never the lowest together. In HSE06 these atoms have left their sites in the clean stack, by up to 2.4 Å: in charge +5 and +4, N261, Zn41 and O221; in charge +3, N261 and O221; in charge +2, O229; in charge +1, N261. The energies and levels of such a charge include that rearrangement. In HSE06's charge +5, +4, +3, +2 and +1 the stack has rebonded well beyond the defect, and an atom over 5 Å away has moved by over 1 Å. Its energy and levels include that rearrangement. In HSE06's charge +5, +4, +3, +2 and +1 the atoms that have moved or rebonded reach nearly or right across the cell, so that form may need its own periodic images. ", "HSE06": 2.57, "HISS": 3.11, "r²SCAN": 1.54}, {"member": "1.9 Å into the amorphous HfO₂ from interface 1, amorphous InGa₃Zn₂O₈ under amorphous HfO₂ (at O193, which was bonded to three Hf and one Zn)", "note": "In HSE06 these two charges are never the lowest together. In HSE06 these atoms have left their sites in the clean stack, by up to 2.0 Å: in charge +5, +4 and +3, N261, O97 and Hf178. The energies and levels of such a charge include that rearrangement. In HSE06's charge +5, +4, +3, +2 and +1 the stack has rebonded well beyond the defect, and an atom over 5 Å away has moved by over 1 Å. Its energy and levels include that rearrangement. In HSE06's charge +5, +4 and +3 the atoms that have moved or rebonded reach nearly or right across the cell, so that form may need its own periodic images. "}, {"member": "5.5 Å into the amorphous HfO₂ from interface 1, amorphous InGa₃Zn₂O₈ under amorphous HfO₂ (at O221, which was bonded to four Hf)", "note": "In HSE06 these two charges are never the lowest together. In HSE06 these atoms have left their sites in the clean stack, by up to 2.6 Å: in charge +5, +4, +2 and +1, N261 and O131; in charge +3, N261. The energies and levels of such a charge include that rearrangement. In charge 0 the atoms ended in different forms in HSE06 and r²SCAN, so part of their difference is one of structure. A cell of twice the area moves HSE06's energy of charge +5 by -0.26 eV and +4 by -0.23 eV, so the values aren't converged to better than that. In a cell of twice the area, charge +4 relaxed to other bonds, which is part of its change there.", "HSE06": 2.12, "HISS": 2.7, "r²SCAN": 1.26}]}, {"quantity": "the level +2/+1, in eV over the valence edge of amorphous InGa₃Zn₂O₈", "methods_and_checks": ["Plane-wave PAW DFT, with waves that fade out about a cutoff of 510 eV and end at 561, the one k-point (¼, ¼, ¼) and 0.01 eV of Gaussian smearing. The meta-GGA r²SCAN and the screened hybrid HSE06 each relaxed all the atoms, at a fixed lattice. Each cell is a periodic stack of 200 to 350 atoms or so, and a charge's images are corrected for in a model of layered dielectrics. Each charge has the lowest form that a search found near that site with the charge kept at the defect. Where a level lies outside the stack's gap, one of its charges is only metastable, and may lie several eV over a form that gives its carrier to the bands. A layer's band edges are calculated apart, in the same functional on a k-mesh, and lined up by the potential at its inner atoms. They are the bulk material's, and lack a thin layer's confinement, though a monolayer's are those of the lone sheet. A crystal's have r²SCAN's shift from spin–orbit coupling, which nothing else has, and a glass's lie in the tails of its bands. Against 10 measured levels of dangling bonds at Si and SiC under SiO₂, HSE06 was 0.58 eV off on average (28% of the gap). That failed our check, as it did no better between like cases than predicting no change. On Si its +1/0 levels were on average 0.31 eV too low (28%), and its 0/−1 levels 0.13 eV too high (12%). On SiC those of a C adatom over a second-layer C, which may not be the measured centre, were 2.01 eV too high (62%). Against 46 measured levels of main-group defects in bulk crystals, placed in the middle of such stacks' channels, HSE06 gave a value for 43, and was 0.13 eV off on average (7% of the gap). That missed our marks, but beat predicting no change between like cases. Against 24 measured levels of transition metals placed likewise, HSE06 was 0.18 eV off on average (13% of the gap). That passed our check. Against 9 measured levels in insulators, which are less surely assigned, HSE06 gave a value for 7, and was 0.54 eV off on average (8% of the insulator's calculated gap), mostly too low. That missed our marks, but beat predicting no change between like cases. Against 36 measured valence offsets at insulators, HSE06 was 0.73 eV off on average (36% of their size), mostly too low. That missed our marks, but beat predicting no change between like cases. HSE06's isotropic hyperfine couplings were a median of 22% from 9 measured ones. That missed our marks, but beat predicting no change between like cases."], "members": [{"member": "2.3 Å into the amorphous InGa₃Zn₂O₈ from interface 1, amorphous InGa₃Zn₂O₈ under amorphous HfO₂ (at O227, which was bonded to two Ga and one In)", "note": "In HSE06 these two charges are never the lowest together. In HSE06 these atoms have left their sites in the clean stack, by up to 2.4 Å: in charge +5, +4 and +3, N261 and Zn42; in charge +2, Zn42; in charge +1, 0 and −1, Zn51. The energies and levels of such a charge include that rearrangement. In HSE06's charge +5, +4, +3 and +2 the stack has rebonded well beyond the defect, and an atom over 5 Å away has moved by over 1 Å. Its energy and levels include that rearrangement. A cell of twice the area moves HSE06's energy of charge +2 by +0.16 eV, so the values aren't converged to better than that. In a cell of twice the area, charge −1 relaxed to other bonds, which is part of its change there. In HSE06's charge +5, +4 and +3 the atoms that have moved or rebonded reach nearly or right across the cell, so that form may need its own periodic images. ", "HSE06": 1.96, "HISS": 2.57, "TASK": 1.16, "r²SCAN": 1.03}, {"member": "1.5 Å into the amorphous InGa₃Zn₂O₈ from interface 1, amorphous InGa₃Zn₂O₈ under amorphous HfO₂ (at O213, which was bonded to two Ga and one Hf)", "note": "In HSE06 these two charges are never the lowest together. In r²SCAN charge +3 lies 0.17 eV lower, by its relaxation alone, once the defect has moved to a site nearby, which isn't counted here. In HSE06 these atoms have left their sites in the clean stack, by up to 3.3 Å: in charge +5, N261, Zn42, Zn51, O114, Hf161 and O257; in charge +4, N261, Zn42, O114 and Hf161; in charge +3 and +2, N261, Zn42, Zn51, Zn60, O114, Hf161 and O257; in charge +1, Zn51 and O114. The energies and levels of such a charge include that rearrangement. In HSE06's charge +5, +4, +3 and +2 the stack has rebonded well beyond the defect, and an atom over 5 Å away has moved by over 1 Å. Its energy and levels include that rearrangement. In HSE06's charge +5, +4, +3, +2 and +1 the atoms that have moved or rebonded reach nearly or right across the cell, so that form may need its own periodic images. A cell of twice the area gave no check of it.", "HSE06": 2.19, "HISS": 3.3, "TASK": 0.67, "r²SCAN": 1.08}, {"member": "0.6 Å into the amorphous InGa₃Zn₂O₈ from interface 1, amorphous InGa₃Zn₂O₈ under amorphous HfO₂ (at O257, which was bonded to one Ga, one Hf and one Zn)", "note": "In HSE06 these atoms have left their sites in the clean stack, by up to 2.5 Å: in charge +5, Zn42, O88, O139 and O210; in charge +4 and +3, O88, O117 and O139; in charge +2 and +1, O88 and O117. The energies and levels of such a charge include that rearrangement. In charge +5 the atoms ended in different forms in HSE06 and r²SCAN, so part of their difference is one of structure. In HSE06's charge +5, +4, +3, +2 and +1 the stack has rebonded well beyond the defect, and an atom over 5 Å away has moved by over 1 Å. Its energy and levels include that rearrangement. In HSE06's charge +5, +4, +3, +2 and +1 the atoms that have moved or rebonded reach nearly or right across the cell, so that form may need its own periodic images. In HSE06 the far atoms' potential fits the model of charge +5 poorly, so its correction is less sure.", "HSE06": 2.63, "HISS": 3.25, "TASK": 1.86, "r²SCAN": 1.76}, {"member": "0.1 Å into the amorphous InGa₃Zn₂O₈ from interface 1, amorphous InGa₃Zn₂O₈ under amorphous HfO₂ (at O113, which was bonded to two Hf and one In)", "note": "In HSE06 these two charges are never the lowest together. In HSE06 these atoms have left their sites in the clean stack, by up to 2.8 Å: in charge +5, +4 and +1, N261, Ga15, Zn42, O91 and Hf144; in charge +3, N261, Ga15, Zn42 and Hf144; in charge +2, Ga15, Zn42 and Hf144; in charge −1, Zn51. The energies and levels of such a charge include that rearrangement. In charge +1, 0 and −1 the atoms ended in different forms in HSE06 and r²SCAN, so part of their difference is one of structure. In HSE06's charge +5, +4, +3, +2 and +1 the stack has rebonded well beyond the defect, and an atom over 5 Å away has moved by over 1 Å. Its energy and levels include that rearrangement. In HSE06's charge +5, +4, +3, +2 and +1 the atoms that have moved or rebonded reach nearly or right across the cell, so that form may need its own periodic images. ", "HSE06": 3.31, "HISS": 3.99, "TASK": 2.68, "r²SCAN": 2.42}, {"member": "1.1 Å into the amorphous HfO₂ from interface 1, amorphous InGa₃Zn₂O₈ under amorphous HfO₂ (at O210, which was bonded to three Hf)", "note": "In HSE06 these two charges are never the lowest together. In HSE06 these atoms have left their sites in the clean stack, by up to 2.4 Å: in charge +5 and +4, N261, Zn41 and O221; in charge +3, N261 and O221; in charge +2, O229; in charge +1, N261. The energies and levels of such a charge include that rearrangement. In HSE06's charge +5, +4, +3, +2 and +1 the stack has rebonded well beyond the defect, and an atom over 5 Å away has moved by over 1 Å. Its energy and levels include that rearrangement. In HSE06's charge +5, +4, +3, +2 and +1 the atoms that have moved or rebonded reach nearly or right across the cell, so that form may need its own periodic images. ", "HSE06": 2.36, "HISS": 2.98, "TASK": 1.22, "r²SCAN": 1.42}, {"member": "1.9 Å into the amorphous HfO₂ from interface 1, amorphous InGa₃Zn₂O₈ under amorphous HfO₂ (at O193, which was bonded to three Hf and one Zn)", "note": "In HSE06 these two charges are never the lowest together. In HSE06 these atoms have left their sites in the clean stack, by up to 2.0 Å: in charge +5, +4 and +3, N261, O97 and Hf178. The energies and levels of such a charge include that rearrangement. In HSE06's charge +5, +4, +3, +2 and +1 the stack has rebonded well beyond the defect, and an atom over 5 Å away has moved by over 1 Å. Its energy and levels include that rearrangement. In HSE06's charge +5, +4 and +3 the atoms that have moved or rebonded reach nearly or right across the cell, so that form may need its own periodic images. ", "HSE06": 2.17, "HISS": 2.7, "TASK": 1.42, "r²SCAN": 1.33}, {"member": "5.5 Å into the amorphous HfO₂ from interface 1, amorphous InGa₃Zn₂O₈ under amorphous HfO₂ (at O221, which was bonded to four Hf)", "note": "In HSE06 these two charges are never the lowest together. In HSE06 these atoms have left their sites in the clean stack, by up to 2.6 Å: in charge +5, +4, +2 and +1, N261 and O131; in charge +3, N261. The energies and levels of such a charge include that rearrangement. In charge 0 the atoms ended in different forms in HSE06 and r²SCAN, so part of their difference is one of structure. A cell of twice the area moves HSE06's energy of charge +5 by -0.26 eV and +4 by -0.23 eV, so the values aren't converged to better than that. In a cell of twice the area, charge +4 relaxed to other bonds, which is part of its change there.", "HSE06": 3.02, "HISS": 3.61, "TASK": 2.2, "r²SCAN": 2.08}], "agreement": {"margin": 0.05, "HISS against HSE06": {"on_each_member's_sign": {"agree": 7, "disagree": 0}, "on_each_pair's_order": {"agree": 18, "disagree": 1, "too_close_to_tell": 2}, "mean_difference": 0.68, "mean_absolute_difference_as_percent_of_the_mean_size": 27.0, "mean_absolute_difference_in_changes_between_members_as_percent_of_their_mean_size": 31.2}, "TASK against HSE06": {"on_each_member's_sign": {"agree": 7, "disagree": 0}, "on_each_pair's_order": {"agree": 18, "disagree": 2, "too_close_to_tell": 1}, "mean_difference": -0.919, "mean_absolute_difference_as_percent_of_the_mean_size": 36.5, "mean_absolute_difference_in_changes_between_members_as_percent_of_their_mean_size": 56.5}, "r²SCAN against HSE06": {"on_each_member's_sign": {"agree": 7, "disagree": 0}, "on_each_pair's_order": {"agree": 19, "disagree": 0, "too_close_to_tell": 2}, "mean_difference": -0.931, "mean_absolute_difference_as_percent_of_the_mean_size": 37.0, "mean_absolute_difference_in_changes_between_members_as_percent_of_their_mean_size": 16.2}}}, {"quantity": "the formation energy of charge +2, in eV, with atoms exchanged with their elements and the Fermi level at the valence edge of amorphous InGa₃Zn₂O₈", "methods_and_checks": ["Plane-wave PAW DFT, with waves that fade out about a cutoff of 510 eV and end at 561, the one k-point (¼, ¼, ¼) and 0.01 eV of Gaussian smearing. The meta-GGA r²SCAN and the screened hybrid HSE06 each relaxed all the atoms, at a fixed lattice. Each cell is a periodic stack of 200 to 350 atoms or so, and a charge's images are corrected for in a model of layered dielectrics. Each charge has the lowest form that a search found near that site with the charge kept at the defect. Where a level lies outside the stack's gap, one of its charges is only metastable, and may lie several eV over a form that gives its carrier to the bands. A layer's band edges are calculated apart, in the same functional on a k-mesh, and lined up by the potential at its inner atoms. They are the bulk material's, and lack a thin layer's confinement, though a monolayer's are those of the lone sheet. A crystal's have r²SCAN's shift from spin–orbit coupling, which nothing else has, and a glass's lie in the tails of its bands. Against 10 measured levels of dangling bonds at Si and SiC under SiO₂, HSE06 was 0.58 eV off on average (28% of the gap). That failed our check, as it did no better between like cases than predicting no change. On Si its +1/0 levels were on average 0.31 eV too low (28%), and its 0/−1 levels 0.13 eV too high (12%). On SiC those of a C adatom over a second-layer C, which may not be the measured centre, were 2.01 eV too high (62%). Against 46 measured levels of main-group defects in bulk crystals, placed in the middle of such stacks' channels, HSE06 gave a value for 43, and was 0.13 eV off on average (7% of the gap). That missed our marks, but beat predicting no change between like cases. Against 24 measured levels of transition metals placed likewise, HSE06 was 0.18 eV off on average (13% of the gap). That passed our check. Against 9 measured levels in insulators, which are less surely assigned, HSE06 gave a value for 7, and was 0.54 eV off on average (8% of the insulator's calculated gap), mostly too low. That missed our marks, but beat predicting no change between like cases. Against 36 measured valence offsets at insulators, HSE06 was 0.73 eV off on average (36% of their size), mostly too low. That missed our marks, but beat predicting no change between like cases. HSE06's isotropic hyperfine couplings were a median of 22% from 9 measured ones. That missed our marks, but beat predicting no change between like cases."], "members": [{"member": "2.3 Å into the amorphous InGa₃Zn₂O₈ from interface 1, amorphous InGa₃Zn₂O₈ under amorphous HfO₂ (at O227, which was bonded to two Ga and one In)", "note": "In HSE06 these atoms have left their sites in the clean stack, by up to 2.4 Å: in charge +5, +4 and +3, N261 and Zn42; in charge +2, Zn42; in charge +1, 0 and −1, Zn51. The energies and levels of such a charge include that rearrangement. In HSE06's charge +5, +4, +3 and +2 the stack has rebonded well beyond the defect, and an atom over 5 Å away has moved by over 1 Å. Its energy and levels include that rearrangement. A cell of twice the area moves HSE06's energy of charge +2 by +0.16 eV, so the values aren't converged to better than that. In a cell of twice the area, charge −1 relaxed to other bonds, which is part of its change there. In HSE06's charge +5, +4 and +3 the atoms that have moved or rebonded reach nearly or right across the cell, so that form may need its own periodic images. ", "HSE06": 0.05, "HISS": -1.08, "r²SCAN": 2.08}, {"member": "1.5 Å into the amorphous InGa₃Zn₂O₈ from interface 1, amorphous InGa₃Zn₂O₈ under amorphous HfO₂ (at O213, which was bonded to two Ga and one Hf)", "note": "In r²SCAN charge +3 lies 0.17 eV lower, by its relaxation alone, once the defect has moved to a site nearby, which isn't counted here. In HSE06 these atoms have left their sites in the clean stack, by up to 3.3 Å: in charge +5, N261, Zn42, Zn51, O114, Hf161 and O257; in charge +4, N261, Zn42, O114 and Hf161; in charge +3 and +2, N261, Zn42, Zn51, Zn60, O114, Hf161 and O257; in charge +1, Zn51 and O114. The energies and levels of such a charge include that rearrangement. In HSE06's charge +5, +4, +3 and +2 the stack has rebonded well beyond the defect, and an atom over 5 Å away has moved by over 1 Å. Its energy and levels include that rearrangement. In HSE06's charge +5, +4, +3, +2 and +1 the atoms that have moved or rebonded reach nearly or right across the cell, so that form may need its own periodic images. A cell of twice the area gave no check of it.", "HSE06": -0.75, "HISS": -2.22, "r²SCAN": 1.38}, {"member": "0.6 Å into the amorphous InGa₃Zn₂O₈ from interface 1, amorphous InGa₃Zn₂O₈ under amorphous HfO₂ (at O257, which was bonded to one Ga, one Hf and one Zn)", "note": "In HSE06 these atoms have left their sites in the clean stack, by up to 2.5 Å: in charge +5, Zn42, O88, O139 and O210; in charge +4 and +3, O88, O117 and O139; in charge +2 and +1, O88 and O117. The energies and levels of such a charge include that rearrangement. In charge +5 the atoms ended in different forms in HSE06 and r²SCAN, so part of their difference is one of structure. In HSE06's charge +5, +4, +3, +2 and +1 the stack has rebonded well beyond the defect, and an atom over 5 Å away has moved by over 1 Å. Its energy and levels include that rearrangement. In HSE06's charge +5, +4, +3, +2 and +1 the atoms that have moved or rebonded reach nearly or right across the cell, so that form may need its own periodic images. In HSE06 the far atoms' potential fits the model of charge +5 poorly, so its correction is less sure.", "HSE06": -0.97, "HISS": -1.98}, {"member": "0.1 Å into the amorphous InGa₃Zn₂O₈ from interface 1, amorphous InGa₃Zn₂O₈ under amorphous HfO₂ (at O113, which was bonded to two Hf and one In)", "note": "In HSE06 these atoms have left their sites in the clean stack, by up to 2.8 Å: in charge +5, +4 and +1, N261, Ga15, Zn42, O91 and Hf144; in charge +3, N261, Ga15, Zn42 and Hf144; in charge +2, Ga15, Zn42 and Hf144; in charge −1, Zn51. The energies and levels of such a charge include that rearrangement. In charge +1, 0 and −1 the atoms ended in different forms in HSE06 and r²SCAN, so part of their difference is one of structure. In HSE06's charge +5, +4, +3, +2 and +1 the stack has rebonded well beyond the defect, and an atom over 5 Å away has moved by over 1 Å. Its energy and levels include that rearrangement. In HSE06's charge +5, +4, +3, +2 and +1 the atoms that have moved or rebonded reach nearly or right across the cell, so that form may need its own periodic images. "}, {"member": "1.1 Å into the amorphous HfO₂ from interface 1, amorphous InGa₃Zn₂O₈ under amorphous HfO₂ (at O210, which was bonded to three Hf)", "note": "In HSE06 these atoms have left their sites in the clean stack, by up to 2.4 Å: in charge +5 and +4, N261, Zn41 and O221; in charge +3, N261 and O221; in charge +2, O229; in charge +1, N261. The energies and levels of such a charge include that rearrangement. In HSE06's charge +5, +4, +3, +2 and +1 the stack has rebonded well beyond the defect, and an atom over 5 Å away has moved by over 1 Å. Its energy and levels include that rearrangement. In HSE06's charge +5, +4, +3, +2 and +1 the atoms that have moved or rebonded reach nearly or right across the cell, so that form may need its own periodic images. ", "HSE06": 0.6, "HISS": -0.34, "r²SCAN": 2.52}, {"member": "1.9 Å into the amorphous HfO₂ from interface 1, amorphous InGa₃Zn₂O₈ under amorphous HfO₂ (at O193, which was bonded to three Hf and one Zn)", "note": "In HSE06 these atoms have left their sites in the clean stack, by up to 2.0 Å: in charge +5, +4 and +3, N261, O97 and Hf178. The energies and levels of such a charge include that rearrangement. In HSE06's charge +5, +4, +3, +2 and +1 the stack has rebonded well beyond the defect, and an atom over 5 Å away has moved by over 1 Å. Its energy and levels include that rearrangement. In HSE06's charge +5, +4 and +3 the atoms that have moved or rebonded reach nearly or right across the cell, so that form may need its own periodic images. ", "HSE06": -0.01}, {"member": "5.5 Å into the amorphous HfO₂ from interface 1, amorphous InGa₃Zn₂O₈ under amorphous HfO₂ (at O221, which was bonded to four Hf)", "note": "In HSE06 these atoms have left their sites in the clean stack, by up to 2.6 Å: in charge +5, +4, +2 and +1, N261 and O131; in charge +3, N261. The energies and levels of such a charge include that rearrangement. In charge 0 the atoms ended in different forms in HSE06 and r²SCAN, so part of their difference is one of structure. A cell of twice the area moves HSE06's energy of charge +5 by -0.26 eV and +4 by -0.23 eV, so the values aren't converged to better than that. In a cell of twice the area, charge +4 relaxed to other bonds, which is part of its change there.", "HSE06": -0.31, "HISS": -1.19, "r²SCAN": 1.59}]}, {"quantity": "the level +1/−1, in eV over the valence edge of amorphous InGa₃Zn₂O₈", "methods_and_checks": ["Plane-wave PAW DFT, with waves that fade out about a cutoff of 510 eV and end at 561, the one k-point (¼, ¼, ¼) and 0.01 eV of Gaussian smearing. The meta-GGA r²SCAN and the screened hybrid HSE06 each relaxed all the atoms, at a fixed lattice. Each cell is a periodic stack of 200 to 350 atoms or so, and a charge's images are corrected for in a model of layered dielectrics. Each charge has the lowest form that a search found near that site with the charge kept at the defect. Where a level lies outside the stack's gap, one of its charges is only metastable, and may lie several eV over a form that gives its carrier to the bands. A layer's band edges are calculated apart, in the same functional on a k-mesh, and lined up by the potential at its inner atoms. They are the bulk material's, and lack a thin layer's confinement, though a monolayer's are those of the lone sheet. A crystal's have r²SCAN's shift from spin–orbit coupling, which nothing else has, and a glass's lie in the tails of its bands. Against 10 measured levels of dangling bonds at Si and SiC under SiO₂, HSE06 was 0.58 eV off on average (28% of the gap). That failed our check, as it did no better between like cases than predicting no change. On Si its +1/0 levels were on average 0.31 eV too low (28%), and its 0/−1 levels 0.13 eV too high (12%). On SiC those of a C adatom over a second-layer C, which may not be the measured centre, were 2.01 eV too high (62%). Against 46 measured levels of main-group defects in bulk crystals, placed in the middle of such stacks' channels, HSE06 gave a value for 43, and was 0.13 eV off on average (7% of the gap). That missed our marks, but beat predicting no change between like cases. Against 24 measured levels of transition metals placed likewise, HSE06 was 0.18 eV off on average (13% of the gap). That passed our check. Against 9 measured levels in insulators, which are less surely assigned, HSE06 gave a value for 7, and was 0.54 eV off on average (8% of the insulator's calculated gap), mostly too low. That missed our marks, but beat predicting no change between like cases. Against 36 measured valence offsets at insulators, HSE06 was 0.73 eV off on average (36% of their size), mostly too low. That missed our marks, but beat predicting no change between like cases. HSE06's isotropic hyperfine couplings were a median of 22% from 9 measured ones. That missed our marks, but beat predicting no change between like cases."], "members": [{"member": "1.5 Å into the amorphous InGa₃Zn₂O₈ from interface 1, amorphous InGa₃Zn₂O₈ under amorphous HfO₂ (at O213, which was bonded to two Ga and one Hf)", "note": "In r²SCAN charge +3 lies 0.17 eV lower, by its relaxation alone, once the defect has moved to a site nearby, which isn't counted here. In HSE06 these atoms have left their sites in the clean stack, by up to 3.3 Å: in charge +5, N261, Zn42, Zn51, O114, Hf161 and O257; in charge +4, N261, Zn42, O114 and Hf161; in charge +3 and +2, N261, Zn42, Zn51, Zn60, O114, Hf161 and O257; in charge +1, Zn51 and O114. The energies and levels of such a charge include that rearrangement. In HSE06's charge +5, +4, +3 and +2 the stack has rebonded well beyond the defect, and an atom over 5 Å away has moved by over 1 Å. Its energy and levels include that rearrangement. In HSE06's charge +5, +4, +3, +2 and +1 the atoms that have moved or rebonded reach nearly or right across the cell, so that form may need its own periodic images. A cell of twice the area gave no check of it.", "HSE06": 2.7, "HISS": 3.28, "TASK": 1.61}, {"member": "0.6 Å into the amorphous InGa₃Zn₂O₈ from interface 1, amorphous InGa₃Zn₂O₈ under amorphous HfO₂ (at O257, which was bonded to one Ga, one Hf and one Zn)", "note": "In HSE06 these atoms have left their sites in the clean stack, by up to 2.5 Å: in charge +5, Zn42, O88, O139 and O210; in charge +4 and +3, O88, O117 and O139; in charge +2 and +1, O88 and O117. The energies and levels of such a charge include that rearrangement. In charge +5 the atoms ended in different forms in HSE06 and r²SCAN, so part of their difference is one of structure. In HSE06's charge +5, +4, +3, +2 and +1 the stack has rebonded well beyond the defect, and an atom over 5 Å away has moved by over 1 Å. Its energy and levels include that rearrangement. In HSE06's charge +5, +4, +3, +2 and +1 the atoms that have moved or rebonded reach nearly or right across the cell, so that form may need its own periodic images. In HSE06 the far atoms' potential fits the model of charge +5 poorly, so its correction is less sure.", "HSE06": 2.71, "HISS": 3.24, "r²SCAN": 1.77}]}, {"quantity": "the level +2/−1, in eV over the valence edge of amorphous InGa₃Zn₂O₈", "methods_and_checks": ["Plane-wave PAW DFT, with waves that fade out about a cutoff of 510 eV and end at 561, the one k-point (¼, ¼, ¼) and 0.01 eV of Gaussian smearing. The meta-GGA r²SCAN and the screened hybrid HSE06 each relaxed all the atoms, at a fixed lattice. Each cell is a periodic stack of 200 to 350 atoms or so, and a charge's images are corrected for in a model of layered dielectrics. Each charge has the lowest form that a search found near that site with the charge kept at the defect. Where a level lies outside the stack's gap, one of its charges is only metastable, and may lie several eV over a form that gives its carrier to the bands. A layer's band edges are calculated apart, in the same functional on a k-mesh, and lined up by the potential at its inner atoms. They are the bulk material's, and lack a thin layer's confinement, though a monolayer's are those of the lone sheet. A crystal's have r²SCAN's shift from spin–orbit coupling, which nothing else has, and a glass's lie in the tails of its bands. Against 10 measured levels of dangling bonds at Si and SiC under SiO₂, HSE06 was 0.58 eV off on average (28% of the gap). That failed our check, as it did no better between like cases than predicting no change. On Si its +1/0 levels were on average 0.31 eV too low (28%), and its 0/−1 levels 0.13 eV too high (12%). On SiC those of a C adatom over a second-layer C, which may not be the measured centre, were 2.01 eV too high (62%). Against 46 measured levels of main-group defects in bulk crystals, placed in the middle of such stacks' channels, HSE06 gave a value for 43, and was 0.13 eV off on average (7% of the gap). That missed our marks, but beat predicting no change between like cases. Against 24 measured levels of transition metals placed likewise, HSE06 was 0.18 eV off on average (13% of the gap). That passed our check. Against 9 measured levels in insulators, which are less surely assigned, HSE06 gave a value for 7, and was 0.54 eV off on average (8% of the insulator's calculated gap), mostly too low. That missed our marks, but beat predicting no change between like cases. Against 36 measured valence offsets at insulators, HSE06 was 0.73 eV off on average (36% of their size), mostly too low. That missed our marks, but beat predicting no change between like cases. HSE06's isotropic hyperfine couplings were a median of 22% from 9 measured ones. That missed our marks, but beat predicting no change between like cases."], "members": [{"member": "0.1 Å into the amorphous InGa₃Zn₂O₈ from interface 1, amorphous InGa₃Zn₂O₈ under amorphous HfO₂ (at O113, which was bonded to two Hf and one In)", "note": "In HSE06 these atoms have left their sites in the clean stack, by up to 2.8 Å: in charge +5, +4 and +1, N261, Ga15, Zn42, O91 and Hf144; in charge +3, N261, Ga15, Zn42 and Hf144; in charge +2, Ga15, Zn42 and Hf144; in charge −1, Zn51. The energies and levels of such a charge include that rearrangement. In charge +1, 0 and −1 the atoms ended in different forms in HSE06 and r²SCAN, so part of their difference is one of structure. In HSE06's charge +5, +4, +3, +2 and +1 the stack has rebonded well beyond the defect, and an atom over 5 Å away has moved by over 1 Å. Its energy and levels include that rearrangement. In HSE06's charge +5, +4, +3, +2 and +1 the atoms that have moved or rebonded reach nearly or right across the cell, so that form may need its own periodic images. ", "HSE06": 2.92, "HISS": 3.39, "r²SCAN": 2.04}, {"member": "5.5 Å into the amorphous HfO₂ from interface 1, amorphous InGa₃Zn₂O₈ under amorphous HfO₂ (at O221, which was bonded to four Hf)", "note": "In HSE06 these atoms have left their sites in the clean stack, by up to 2.6 Å: in charge +5, +4, +2 and +1, N261 and O131; in charge +3, N261. The energies and levels of such a charge include that rearrangement. In charge 0 the atoms ended in different forms in HSE06 and r²SCAN, so part of their difference is one of structure. A cell of twice the area moves HSE06's energy of charge +5 by -0.26 eV and +4 by -0.23 eV, so the values aren't converged to better than that. In a cell of twice the area, charge +4 relaxed to other bonds, which is part of its change there.", "HSE06": 2.66, "HISS": 3.22, "TASK": 1.8, "r²SCAN": 1.73}]}, {"quantity": "the level +4/−1, in eV over the valence edge of amorphous InGa₃Zn₂O₈", "methods_and_checks": ["Plane-wave PAW DFT, with waves that fade out about a cutoff of 510 eV and end at 561, the one k-point (¼, ¼, ¼) and 0.01 eV of Gaussian smearing. The meta-GGA r²SCAN and the screened hybrid HSE06 each relaxed all the atoms, at a fixed lattice. Each cell is a periodic stack of 200 to 350 atoms or so, and a charge's images are corrected for in a model of layered dielectrics. Each charge has the lowest form that a search found near that site with the charge kept at the defect. Where a level lies outside the stack's gap, one of its charges is only metastable, and may lie several eV over a form that gives its carrier to the bands. A layer's band edges are calculated apart, in the same functional on a k-mesh, and lined up by the potential at its inner atoms. They are the bulk material's, and lack a thin layer's confinement, though a monolayer's are those of the lone sheet. A crystal's have r²SCAN's shift from spin–orbit coupling, which nothing else has, and a glass's lie in the tails of its bands. Against 10 measured levels of dangling bonds at Si and SiC under SiO₂, HSE06 was 0.58 eV off on average (28% of the gap). That failed our check, as it did no better between like cases than predicting no change. On Si its +1/0 levels were on average 0.31 eV too low (28%), and its 0/−1 levels 0.13 eV too high (12%). On SiC those of a C adatom over a second-layer C, which may not be the measured centre, were 2.01 eV too high (62%). Against 46 measured levels of main-group defects in bulk crystals, placed in the middle of such stacks' channels, HSE06 gave a value for 43, and was 0.13 eV off on average (7% of the gap). That missed our marks, but beat predicting no change between like cases. Against 24 measured levels of transition metals placed likewise, HSE06 was 0.18 eV off on average (13% of the gap). That passed our check. Against 9 measured levels in insulators, which are less surely assigned, HSE06 gave a value for 7, and was 0.54 eV off on average (8% of the insulator's calculated gap), mostly too low. That missed our marks, but beat predicting no change between like cases. Against 36 measured valence offsets at insulators, HSE06 was 0.73 eV off on average (36% of their size), mostly too low. That missed our marks, but beat predicting no change between like cases. HSE06's isotropic hyperfine couplings were a median of 22% from 9 measured ones. That missed our marks, but beat predicting no change between like cases."], "members": [{"member": "1.1 Å into the amorphous HfO₂ from interface 1, amorphous InGa₃Zn₂O₈ under amorphous HfO₂ (at O210, which was bonded to three Hf)", "note": "In HSE06 these atoms have left their sites in the clean stack, by up to 2.4 Å: in charge +5 and +4, N261, Zn41 and O221; in charge +3, N261 and O221; in charge +2, O229; in charge +1, N261. The energies and levels of such a charge include that rearrangement. In HSE06's charge +5, +4, +3, +2 and +1 the stack has rebonded well beyond the defect, and an atom over 5 Å away has moved by over 1 Å. Its energy and levels include that rearrangement. In HSE06's charge +5, +4, +3, +2 and +1 the atoms that have moved or rebonded reach nearly or right across the cell, so that form may need its own periodic images. ", "HSE06": 2.39, "HISS": 2.97, "TASK": 1.45, "r²SCAN": 1.43}, {"member": "1.9 Å into the amorphous HfO₂ from interface 1, amorphous InGa₃Zn₂O₈ under amorphous HfO₂ (at O193, which was bonded to three Hf and one Zn)", "note": "In HSE06 these atoms have left their sites in the clean stack, by up to 2.0 Å: in charge +5, +4 and +3, N261, O97 and Hf178. The energies and levels of such a charge include that rearrangement. In HSE06's charge +5, +4, +3, +2 and +1 the stack has rebonded well beyond the defect, and an atom over 5 Å away has moved by over 1 Å. Its energy and levels include that rearrangement. In HSE06's charge +5, +4 and +3 the atoms that have moved or rebonded reach nearly or right across the cell, so that form may need its own periodic images. ", "HSE06": 2.79, "HISS": 3.35, "TASK": 1.88, "r²SCAN": 1.84}], "agreement": {"margin": 0.05, "HISS against HSE06": {"on_each_member's_sign": {"agree": 2, "disagree": 0}, "on_each_pair's_order": {"agree": 1, "disagree": 0}, "mean_difference": 0.57, "mean_absolute_difference_as_percent_of_the_mean_size": 22.0, "mean_absolute_difference_in_changes_between_members_as_percent_of_their_mean_size": 5.0}, "TASK against HSE06": {"on_each_member's_sign": {"agree": 2, "disagree": 0}, "on_each_pair's_order": {"agree": 1, "disagree": 0}, "mean_difference": -0.925, "mean_absolute_difference_as_percent_of_the_mean_size": 35.7, "mean_absolute_difference_in_changes_between_members_as_percent_of_their_mean_size": 7.5}, "r²SCAN against HSE06": {"on_each_member's_sign": {"agree": 2, "disagree": 0}, "on_each_pair's_order": {"agree": 1, "disagree": 0}, "mean_difference": -0.955, "mean_absolute_difference_as_percent_of_the_mean_size": 36.9, "mean_absolute_difference_in_changes_between_members_as_percent_of_their_mean_size": 2.5}}}]}